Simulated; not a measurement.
{"material": "Sn in Ni at 400 K", "family": "solutes at the grain boundaries of a chip's metals", "design": {"metal": "Ni", "solute": "Sn", "kelvin": 400}, "subject": "A solute's segregation to high-angle grain boundaries of a metal", "method": "The DFT code: r²SCAN with PAW at 420 eV and Gaussian smearing of 0.2 eV, extrapolated to none, with spin where the host is Ni, and a starting spin on solutes that may keep one. One solute lies in a cube of 108 atoms, or at one of three high-angle boundaries in a periodic bicrystal of 88 to 100. The learned potential PET-OMat (or PET-MAD, for O and F in Ni) picks up to four sites at each, and DFT relaxes them. The boundaries' widths, the harmonic vibrations and the thermal expansion come from such a potential. White and Coghlan's isotherm combines the sites. Each energy is corrected, from DFT's stress, for the strain that the cell would release if the grain could swell or the boundary widen. The boundary's stiffness is the potential's.", "check_against_measurements": {"summary": "Fourteen pairs, eleven in Cu or Ni and one each in Al, Pt and Nb, were compared with tracer diffusion, Auger spectra, microanalysis and boundary energies (among them Divinski and co-workers' on Ag, Bi, Ge and Ni in Cu), whose methods can differ by 0.3 eV, and by 0.9 for Fe in Cu. The change between two solutes, which was tested only in Cu and Ni, was 0.28 eV off, against 0.46 for predicting no change (in Cu alone, 0.27 against 0.34), with 17 of 18 large changes in the right direction, and our values were on average 0.2 eV too strong, and up to 0.5, or 0.7 for Co in Nb, a metal that isn't offered because one of our boundaries in it is unsound. The measured values were about 0.6 of ours, so the error grows with the strength, and none stronger than −1.1 eV was checked outside Fe. In Fe, which isn't offered, ten pairs did worse than predicting no change (0.55 against 0.35). Six more pairs, whose measurements are probably only bounds, came out 0.2 to 0.7 eV stronger than those, and nothing checks a solute in Ag, the deepest site or the added volume. The clean boundaries' energies, which the reports print, failed a check against hot metals (0.92 J/m² in Cu, against 0.63).", "properties": {"free energy of segregation to the boundaries": {"bar": "missed, with an error in a change of 0.28 eV on the fourteen pairs that we picked after seeing the measurements and before calculating, which is just at the bar and beats the 0.46 of predicting no change, and of 0.47 eV, with 12 of 18 large changes in the right direction, under the rules as first written, where predicting no change gives 0.39", "least_change_taken_as_resolved": "0.55 eV"}}, "failed": {"a clean boundary's energy": "an error in a change of 0.60 in the logarithm, against a bar of 0.30 and 0.50 for predicting no change"}}, "limits": "Three ordered boundaries stand for a polycrystal's. The sites fill independently, so solutes neither attract nor repel one another, beyond their own images 7 to 10 Å away. Whether the solute would dissolve or precipitate isn't tested. A site is set aside if the boundary rebuilds around it and stays so without the solute. In the small cell one grain can slide about 1 Å towards a solute. Such sites are kept, and their number is rough. A solute with no preference comes out near −0.05 eV, since the sites that are counted can make several monolayers. A solute with spin starts from one state in each cell, and no lower one is sought. In test cells of non-magnetic metals, of which only Cu's had a grain boundary, other starts lowered none by more than 0.13 eV, except Co in Au (0.7 eV).", "values": [{"property": "volume that one dissolved atom adds", "value": 8.635, "unit": "Å³"}, {"property": "free energy of segregation to the boundaries", "value": -0.737, "unit": "eV"}, {"property": "segregation energy at the deepest site that was calculated", "value": -1.015, "unit": "eV"}], "free_energy_of_segregation_eV_by_kelvin": {"400": -0.737, "500": -0.736, "600": -0.734, "700": -0.731, "800": -0.728, "900": -0.724}, "report": "Ni is fcc here, with a = 3.478 Å and a bulk modulus of 220 GPa, and is ferromagnetic, with 0.80 µB an atom.\nIn the grain, Sn (in place of one Ni, 12 neighbours at 2.54 Å and the next at 3.49) changes the volume by +8.63 Å³, or +82% of one Ni atom's. The learned potential PET-OMat relaxed that cell, and r²SCAN's forces on it were too small to ask for a further step.\nThe energy to move one Sn from the grain to each site, without vibrations, so that a negative one attracts it. The learned potential PET-OMat picked and first relaxed these sites, and r²SCAN in the DFT code relaxed them further wherever its forces asked for that. A site's number names a place in that clean boundary, and is the same for every solute in this metal. Its count can take in other sites that are nearly alike.\n  Σ5(210) tilt, clean 1.42 J/m² at 0 K:\n    -1.01 eV, counted as 7.4 sites/nm² (in place of one Ni, 0.0 Å from site 3, 12 neighbours at 2.62–2.66 Å and the next at 3.47)\n    -0.65 eV, counted as 14.8 sites/nm² (in place of one Ni, 0.3 Å from site 2, 11 neighbours at 2.48–2.80 Å and the next at 3.03)\n    -0.39 eV, counted as 7.4 sites/nm² (in place of one Ni, 0.1 Å from site 1, with like sites only 2.18 Å apart, 10 neighbours at 2.31–2.70 Å and the next at 3.37)\n  Σ9(221) tilt, clean 1.30 J/m² at 0 K:\n    -0.51 eV, counted as 11.0 sites/nm² (in place of one Ni, 0.3 Å from site 2, with like sites only 2.46 Å apart, 11 neighbours at 2.39–2.74 Å and the next at 3.20)\n    -0.45 eV, counted as 11.0 sites/nm² (in place of one Ni, 0.2 Å from site 3, with like sites only 2.46 Å apart, 13 neighbours at 2.50–3.19 Å and the next at 3.58)\n    -0.28 eV, counted as 11.0 sites/nm² (in place of one Ni, 0.2 Å from site 4, with like sites only 2.46 Å apart, 11 neighbours at 2.48–2.67 Å and the next at 3.30)\n  Σ5(100) twist, clean 1.24 J/m² at 0 K:\n    -0.85 eV, counted as 6.6 sites/nm² (in place of one Ni, 0.0 Å from site 2, 12 neighbours at 2.60–2.63 Å and the next at 3.42)\n    -0.67 eV, counted as 26.4 sites/nm² (in place of one Ni, 0.2 Å from site 1, with like sites only 2.27 Å apart, 11 neighbours at 2.40–2.89 Å and the next at 3.20)\n    Sites set aside, since the metal stayed rebuilt in the potential once the solute was gone: 2.\nTo the three boundaries together, at 400 K and a quarter of a monolayer, the free energy of segregation is -0.74 eV. It would be -0.75 without the vibrations and thermal expansion, which are the learned potential's, on the structures that it relaxed.", "cells": [{"cell": "clean grain", "dft_version": "0.2.0", "k_mesh": [6, 6, 6], "energy_eV": -631290.782181443, "stress_GPa": [[-0.0694, 0.0, 0.0], [0.0, -0.0694, -0.0], [0.0, -0.0, -0.0694]], "total_site_moment_bohr_magnetons": 86.29, "start_made_by": "the ideal lattice", "start_angstrom": {"symbols": ["Ni", "Ni", "Ni", "Ni", "Ni", "Ni", "Ni", "Ni", "Ni", "Ni", "Ni", "Ni", "Ni", "Ni", "Ni", "Ni", "Ni", "Ni", "Ni", "Ni", "Ni", "Ni", "Ni", "Ni", "Ni", "Ni", "Ni", "Ni", "Ni", "Ni", "Ni", "Ni", "Ni", "Ni", "Ni", "Ni", "Ni", "Ni", "Ni", "Ni", "Ni", "Ni", "Ni", "Ni", "Ni", "Ni", "Ni", "Ni", "Ni", "Ni", "Ni", "Ni", "Ni", "Ni", "Ni", "Ni", "Ni", "Ni", "Ni", "Ni", "Ni", "Ni", "Ni", "Ni", "Ni", "Ni", "Ni", "Ni", "Ni", "Ni", "Ni", "Ni", "Ni", "Ni", "Ni", "Ni", "Ni", "Ni", "Ni", "Ni", "Ni", "Ni", "Ni", "Ni", "Ni", "Ni", "Ni", "Ni", "Ni", "Ni", "Ni", "Ni", "Ni", "Ni", "Ni", "Ni", "Ni", "Ni", "Ni", "Ni", "Ni", "Ni", "Ni", "Ni", "Ni", "Ni", "Ni", "Ni"], "cell": [[10.4352, 0.0, 0.0], [0.0, 10.4352, 0.0], [0.0, 0.0, 10.4352]], "positions": [[0.0, 0.0, 0.0], [0.0, 1.7392, 1.7392], [1.7392, 0.0, 1.7392], [1.7392, 1.7392, 0.0], [0.0, 0.0, 3.4784], [0.0, 1.7392, 5.2176], [1.7392, 0.0, 5.2176], [1.7392, 1.7392, 3.4784], [0.0, 0.0, 6.9568], [0.0, 1.7392, 8.696], [1.7392, 0.0, 8.696], [1.7392, 1.7392, 6.9568], [0.0, 3.4784, 0.0], [0.0, 5.2176, 1.7392], [1.7392, 3.4784, 1.7392], [1.7392, 5.2176, 0.0], [0.0, 3.4784, 3.4784], [0.0, 5.2176, 5.2176], [1.7392, 3.4784, 5.2176], [1.7392, 5.2176, 3.4784], [0.0, 3.4784, 6.9568], [0.0, 5.2176, 8.696], [1.7392, 3.4784, 8.696], [1.7392, 5.2176, 6.9568], [0.0, 6.9568, 0.0], [0.0, 8.696, 1.7392], [1.7392, 6.9568, 1.7392], [1.7392, 8.696, 0.0], [0.0, 6.9568, 3.4784], [0.0, 8.696, 5.2176], [1.7392, 6.9568, 5.2176], [1.7392, 8.696, 3.4784], [0.0, 6.9568, 6.9568], [0.0, 8.696, 8.696], [1.7392, 6.9568, 8.696], [1.7392, 8.696, 6.9568], [3.4784, 0.0, 0.0], [3.4784, 1.7392, 1.7392], [5.2176, 0.0, 1.7392], [5.2176, 1.7392, 0.0], [3.4784, 0.0, 3.4784], [3.4784, 1.7392, 5.2176], [5.2176, 0.0, 5.2176], [5.2176, 1.7392, 3.4784], [3.4784, 0.0, 6.9568], [3.4784, 1.7392, 8.696], [5.2176, 0.0, 8.696], [5.2176, 1.7392, 6.9568], [3.4784, 3.4784, 0.0], [3.4784, 5.2176, 1.7392], [5.2176, 3.4784, 1.7392], [5.2176, 5.2176, 0.0], [3.4784, 3.4784, 3.4784], [3.4784, 5.2176, 5.2176], [5.2176, 3.4784, 5.2176], [5.2176, 5.2176, 3.4784], [3.4784, 3.4784, 6.9568], [3.4784, 5.2176, 8.696], [5.2176, 3.4784, 8.696], [5.2176, 5.2176, 6.9568], [3.4784, 6.9568, 0.0], [3.4784, 8.696, 1.7392], [5.2176, 6.9568, 1.7392], [5.2176, 8.696, 0.0], [3.4784, 6.9568, 3.4784], [3.4784, 8.696, 5.2176], [5.2176, 6.9568, 5.2176], [5.2176, 8.696, 3.4784], [3.4784, 6.9568, 6.9568], [3.4784, 8.696, 8.696], [5.2176, 6.9568, 8.696], [5.2176, 8.696, 6.9568], [6.9568, 0.0, 0.0], [6.9568, 1.7392, 1.7392], [8.696, 0.0, 1.7392], [8.696, 1.7392, 0.0], [6.9568, 0.0, 3.4784], [6.9568, 1.7392, 5.2176], [8.696, 0.0, 5.2176], [8.696, 1.7392, 3.4784], [6.9568, 0.0, 6.9568], [6.9568, 1.7392, 8.696], [8.696, 0.0, 8.696], [8.696, 1.7392, 6.9568], [6.9568, 3.4784, 0.0], [6.9568, 5.2176, 1.7392], [8.696, 3.4784, 1.7392], [8.696, 5.2176, 0.0], [6.9568, 3.4784, 3.4784], [6.9568, 5.2176, 5.2176], [8.696, 3.4784, 5.2176], [8.696, 5.2176, 3.4784], [6.9568, 3.4784, 6.9568], [6.9568, 5.2176, 8.696], [8.696, 3.4784, 8.696], [8.696, 5.2176, 6.9568], [6.9568, 6.9568, 0.0], [6.9568, 8.696, 1.7392], [8.696, 6.9568, 1.7392], [8.696, 8.696, 0.0], [6.9568, 6.9568, 3.4784], [6.9568, 8.696, 5.2176], [8.696, 6.9568, 5.2176], [8.696, 8.696, 3.4784], [6.9568, 6.9568, 6.9568], [6.9568, 8.696, 8.696], [8.696, 6.9568, 8.696], [8.696, 8.696, 6.9568]]}, "relaxed_by_dft_angstrom": {"symbols": ["Ni", "Ni", "Ni", "Ni", "Ni", "Ni", "Ni", "Ni", "Ni", "Ni", "Ni", "Ni", "Ni", "Ni", "Ni", "Ni", "Ni", "Ni", "Ni", "Ni", "Ni", "Ni", "Ni", "Ni", "Ni", "Ni", "Ni", "Ni", "Ni", "Ni", "Ni", "Ni", "Ni", "Ni", "Ni", "Ni", "Ni", "Ni", "Ni", "Ni", "Ni", "Ni", "Ni", "Ni", "Ni", "Ni", "Ni", "Ni", "Ni", "Ni", "Ni", "Ni", "Ni", "Ni", "Ni", "Ni", "Ni", "Ni", "Ni", "Ni", "Ni", "Ni", "Ni", "Ni", "Ni", "Ni", "Ni", "Ni", "Ni", "Ni", "Ni", "Ni", "Ni", "Ni", "Ni", "Ni", "Ni", "Ni", "Ni", "Ni", "Ni", "Ni", "Ni", "Ni", "Ni", "Ni", "Ni", "Ni", "Ni", "Ni", "Ni", "Ni", "Ni", "Ni", "Ni", "Ni", "Ni", "Ni", "Ni", "Ni", "Ni", "Ni", "Ni", "Ni", "Ni", "Ni", "Ni", "Ni"], "cell": [[10.4352, 0.0, 0.0], [0.0, 10.4352, 0.0], [0.0, 0.0, 10.4352]], "positions": [[-0.0, -0.0, -0.0], [-0.0, 1.7392, 1.7392], [1.7392, -0.0, 1.7392], [1.7392, 1.7392, -0.0], [-0.0, -0.0, 3.4784], [-0.0, 1.7392, 5.2176], [1.7392, -0.0, 5.2176], [1.7392, 1.7392, 3.4784], [-0.0, -0.0, 6.9568], [-0.0, 1.7392, 8.696], [1.7392, -0.0, 8.696], [1.7392, 1.7392, 6.9568], [-0.0, 3.4784, -0.0], [-0.0, 5.2176, 1.7392], [1.7392, 3.4784, 1.7392], [1.7392, 5.2176, -0.0], [-0.0, 3.4784, 3.4784], [-0.0, 5.2176, 5.2176], [1.7392, 3.4784, 5.2176], [1.7392, 5.2176, 3.4784], [-0.0, 3.4784, 6.9568], [-0.0, 5.2176, 8.696], [1.7392, 3.4784, 8.696], [1.7392, 5.2176, 6.9568], [-0.0, 6.9568, -0.0], [-0.0, 8.696, 1.7392], [1.7392, 6.9568, 1.7392], [1.7392, 8.696, -0.0], [-0.0, 6.9568, 3.4784], [-0.0, 8.696, 5.2176], [1.7392, 6.9568, 5.2176], [1.7392, 8.696, 3.4784], [-0.0, 6.9568, 6.9568], [-0.0, 8.696, 8.696], [1.7392, 6.9568, 8.696], [1.7392, 8.696, 6.9568], [3.4784, -0.0, -0.0], [3.4784, 1.7392, 1.7392], [5.2176, -0.0, 1.7392], [5.2176, 1.7392, -0.0], [3.4784, -0.0, 3.4784], [3.4784, 1.7392, 5.2176], [5.2176, -0.0, 5.2176], [5.2176, 1.7392, 3.4784], [3.4784, -0.0, 6.9568], [3.4784, 1.7392, 8.696], [5.2176, -0.0, 8.696], [5.2176, 1.7392, 6.9568], [3.4784, 3.4784, -0.0], [3.4784, 5.2176, 1.7392], [5.2176, 3.4784, 1.7392], [5.2176, 5.2176, -0.0], [3.4784, 3.4784, 3.4784], [3.4784, 5.2176, 5.2176], [5.2176, 3.4784, 5.2176], [5.2176, 5.2176, 3.4784], [3.4784, 3.4784, 6.9568], [3.4784, 5.2176, 8.696], [5.2176, 3.4784, 8.696], [5.2176, 5.2176, 6.9568], [3.4784, 6.9568, -0.0], [3.4784, 8.696, 1.7392], [5.2176, 6.9568, 1.7392], [5.2176, 8.696, -0.0], [3.4784, 6.9568, 3.4784], [3.4784, 8.696, 5.2176], [5.2176, 6.9568, 5.2176], [5.2176, 8.696, 3.4784], [3.4784, 6.9568, 6.9568], [3.4784, 8.696, 8.696], [5.2176, 6.9568, 8.696], [5.2176, 8.696, 6.9568], [6.9568, -0.0, -0.0], [6.9568, 1.7392, 1.7392], [8.696, -0.0, 1.7392], [8.696, 1.7392, -0.0], [6.9568, -0.0, 3.4784], [6.9568, 1.7392, 5.2176], [8.696, -0.0, 5.2176], [8.696, 1.7392, 3.4784], [6.9568, -0.0, 6.9568], [6.9568, 1.7392, 8.696], [8.696, -0.0, 8.696], [8.696, 1.7392, 6.9568], [6.9568, 3.4784, -0.0], [6.9568, 5.2176, 1.7392], [8.696, 3.4784, 1.7392], [8.696, 5.2176, -0.0], [6.9568, 3.4784, 3.4784], [6.9568, 5.2176, 5.2176], [8.696, 3.4784, 5.2176], [8.696, 5.2176, 3.4784], [6.9568, 3.4784, 6.9568], [6.9568, 5.2176, 8.696], [8.696, 3.4784, 8.696], [8.696, 5.2176, 6.9568], [6.9568, 6.9568, -0.0], [6.9568, 8.696, 1.7392], [8.696, 6.9568, 1.7392], [8.696, 8.696, -0.0], [6.9568, 6.9568, 3.4784], [6.9568, 8.696, 5.2176], [8.696, 6.9568, 5.2176], [8.696, 8.696, 3.4784], [6.9568, 6.9568, 6.9568], [6.9568, 8.696, 8.696], [8.696, 6.9568, 8.696], [8.696, 8.696, 6.9568]]}}, {"cell": "grain with one Sn", "site": "in place of one Ni, 12 neighbours at 2.54 Å and the next at 3.49", "energy_from_the_grain_eV": 0.0, "dft_version": "0.2.0", "k_mesh": [6, 6, 6], "energy_eV": -631483.8608986333, "stress_GPa": [[-1.7427, -0.0, -0.0], [-0.0, -1.7427, -0.0], [-0.0, -0.0, -1.7427]], "total_site_moment_bohr_magnetons": 83.4, "start_made_by": "relaxation in the learned potential PET-OMat", "start_angstrom": {"symbols": ["Sn", "Ni", "Ni", "Ni", "Ni", "Ni", "Ni", "Ni", "Ni", "Ni", "Ni", "Ni", "Ni", "Ni", "Ni", "Ni", "Ni", "Ni", "Ni", "Ni", "Ni", "Ni", "Ni", "Ni", "Ni", "Ni", "Ni", "Ni", "Ni", "Ni", "Ni", "Ni", "Ni", "Ni", "Ni", "Ni", "Ni", "Ni", "Ni", "Ni", "Ni", "Ni", "Ni", "Ni", "Ni", "Ni", "Ni", "Ni", "Ni", "Ni", "Ni", "Ni", "Ni", "Ni", "Ni", "Ni", "Ni", "Ni", "Ni", "Ni", "Ni", "Ni", "Ni", "Ni", "Ni", "Ni", "Ni", "Ni", "Ni", "Ni", "Ni", "Ni", "Ni", "Ni", "Ni", "Ni", "Ni", "Ni", "Ni", "Ni", "Ni", "Ni", "Ni", "Ni", "Ni", "Ni", "Ni", "Ni", "Ni", "Ni", "Ni", "Ni", "Ni", "Ni", "Ni", "Ni", "Ni", "Ni", "Ni", "Ni", "Ni", "Ni", "Ni", "Ni", "Ni", "Ni", "Ni", "Ni"], "cell": [[10.4352, 0.0, 0.0], [0.0, 10.4352, 0.0], [0.0, 0.0, 10.4352]], "positions": [[0.001141, 0.002503, 0.005775], [0.001141, 1.79744, 1.800712], [1.796078, 0.002503, 1.800712], [1.796078, 1.79744, 0.005775], [0.001141, 0.002503, 3.492958], [0.001141, 1.745723, 5.223375], [1.744361, 0.002503, 5.223375], [1.749054, 1.750416, 3.497015], [0.001141, 0.002503, 6.953792], [0.001141, 1.79744, 8.646038], [1.796078, 0.002503, 8.646038], [1.749054, 1.750416, 6.949735], [0.001141, 3.489686, 0.005775], [0.001141, 5.220103, 1.748995], [1.749054, 3.493743, 1.753688], [1.744361, 5.220103, 0.005775], [0.001141, 3.501857, 3.505129], [0.001141, 5.220103, 5.223375], [1.746734, 3.485537, 5.223375], [1.746734, 5.220103, 3.488809], [0.001141, 3.501857, 6.941622], [0.001141, 5.220103, 8.697756], [1.749054, 3.493743, 8.693062], [1.746734, 5.220103, 6.957941], [0.001141, 6.95052, 0.005775], [0.001141, 8.642766, 1.800712], [1.749054, 6.946463, 1.753688], [1.796078, 8.642766, 0.005775], [0.001141, 6.93835, 3.505129], [0.001141, 8.694484, 5.223375], [1.746734, 6.954669, 5.223375], [1.749054, 8.68979, 3.497015], [0.001141, 6.93835, 6.941622], [0.001141, 8.642766, 8.646038], [1.749054, 6.946463, 8.693062], [1.749054, 8.68979, 6.949735], [3.488325, 0.002503, 0.005775], [3.492382, 1.750416, 1.753688], [5.218741, 0.002503, 1.748995], [5.218741, 1.745723, 0.005775], [3.500495, 0.002503, 3.505129], [3.484175, 1.748096, 5.223375], [5.218741, 0.002503, 5.223375], [5.218741, 1.748096, 3.488809], [3.500495, 0.002503, 6.941622], [3.492382, 1.750416, 8.693062], [5.218741, 0.002503, 8.697756], [5.218741, 1.748096, 6.957941], [3.500495, 3.501857, 0.005775], [3.484175, 5.220103, 1.751368], [5.218741, 3.485537, 1.751368], [5.218741, 5.220103, 0.005775], [3.483085, 3.484447, 3.487719], [3.48325, 5.220103, 5.223375], [5.218741, 3.484612, 5.223375], [5.218741, 5.220103, 3.487884], [3.483085, 3.484447, 6.959031], [3.484175, 5.220103, 8.695382], [5.218741, 3.485537, 8.695382], [5.218741, 5.220103, 6.958867], [3.500495, 6.93835, 0.005775], [3.492382, 8.68979, 1.753688], [5.218741, 6.954669, 1.751368], [5.218741, 8.694484, 0.005775], [3.483085, 6.955759, 3.487719], [3.484175, 8.69211, 5.223375], [5.218741, 6.955595, 5.223375], [5.218741, 8.69211, 3.488809], [3.483085, 6.955759, 6.959031], [3.492382, 8.68979, 8.693062], [5.218741, 6.954669, 8.695382], [5.218741, 8.69211, 6.957941], [6.949158, 0.002503, 0.005775], [6.945101, 1.750416, 1.753688], [8.641405, 0.002503, 1.800712], [8.641405, 1.79744, 0.005775], [6.936988, 0.002503, 3.505129], [6.953308, 1.748096, 5.223375], [8.693122, 0.002503, 5.223375], [8.688429, 1.750416, 3.497015], [6.936988, 0.002503, 6.941622], [6.945101, 1.750416, 8.693062], [8.641405, 0.002503, 8.646038], [8.688429, 1.750416, 6.949735], [6.936988, 3.501857, 0.005775], [6.953308, 5.220103, 1.751368], [8.688429, 3.493743, 1.753688], [8.693122, 5.220103, 0.005775], [6.954398, 3.484447, 3.487719], [6.954233, 5.220103, 5.223375], [8.690749, 3.485537, 5.223375], [8.690749, 5.220103, 3.488809], [6.954398, 3.484447, 6.959031], [6.953308, 5.220103, 8.695382], [8.688429, 3.493743, 8.693062], [8.690749, 5.220103, 6.957941], [6.936988, 6.93835, 0.005775], [6.945101, 8.68979, 1.753688], [8.688429, 6.946463, 1.753688], [8.641405, 8.642766, 0.005775], [6.954398, 6.955759, 3.487719], [6.953308, 8.69211, 5.223375], [8.690749, 6.954669, 5.223375], [8.688429, 8.68979, 3.497015], [6.954398, 6.955759, 6.959031], [6.945101, 8.68979, 8.693062], [8.688429, 6.946463, 8.693062], [8.688429, 8.68979, 6.949735]]}, "relaxed_by_dft_angstrom": {"symbols": ["Sn", "Ni", "Ni", "Ni", "Ni", "Ni", "Ni", "Ni", "Ni", "Ni", "Ni", "Ni", "Ni", "Ni", "Ni", "Ni", "Ni", "Ni", "Ni", "Ni", "Ni", "Ni", "Ni", "Ni", "Ni", "Ni", "Ni", "Ni", "Ni", "Ni", "Ni", "Ni", "Ni", "Ni", "Ni", "Ni", "Ni", "Ni", "Ni", "Ni", "Ni", "Ni", "Ni", "Ni", "Ni", "Ni", "Ni", "Ni", "Ni", "Ni", "Ni", "Ni", "Ni", "Ni", "Ni", "Ni", "Ni", "Ni", "Ni", "Ni", "Ni", "Ni", "Ni", "Ni", "Ni", "Ni", "Ni", "Ni", "Ni", "Ni", "Ni", "Ni", "Ni", "Ni", "Ni", "Ni", "Ni", "Ni", "Ni", "Ni", "Ni", "Ni", "Ni", "Ni", "Ni", "Ni", "Ni", "Ni", "Ni", "Ni", "Ni", "Ni", "Ni", "Ni", "Ni", "Ni", "Ni", "Ni", "Ni", "Ni", "Ni", "Ni", "Ni", "Ni", "Ni", "Ni", "Ni", "Ni"], "cell": [[10.4352, 0.0, 0.0], [0.0, 10.4352, 0.0], [0.0, 0.0, 10.4352]], "positions": [[0.001141, 0.002503, 0.005775], [0.001141, 1.79744, 1.800712], [1.796078, 0.002503, 1.800712], [1.796078, 1.79744, 0.005775], [0.001141, 0.002503, 3.492958], [0.001141, 1.745723, 5.223375], [1.744361, 0.002503, 5.223375], [1.749054, 1.750416, 3.497015], [0.001141, 0.002503, 6.953792], [0.001141, 1.79744, 8.646038], [1.796078, 0.002503, 8.646038], [1.749054, 1.750416, 6.949735], [0.001141, 3.489686, 0.005775], [0.001141, 5.220103, 1.748995], [1.749054, 3.493743, 1.753688], [1.744361, 5.220103, 0.005775], [0.001141, 3.501857, 3.505129], [0.001141, 5.220103, 5.223375], [1.746734, 3.485537, 5.223375], [1.746734, 5.220103, 3.488809], [0.001141, 3.501857, 6.941622], [0.001141, 5.220103, 8.697756], [1.749054, 3.493743, 8.693062], [1.746734, 5.220103, 6.957941], [0.001141, 6.95052, 0.005775], [0.001141, 8.642766, 1.800712], [1.749054, 6.946463, 1.753688], [1.796078, 8.642766, 0.005775], [0.001141, 6.93835, 3.505129], [0.001141, 8.694484, 5.223375], [1.746734, 6.954669, 5.223375], [1.749054, 8.68979, 3.497015], [0.001141, 6.93835, 6.941622], [0.001141, 8.642766, 8.646038], [1.749054, 6.946463, 8.693062], [1.749054, 8.68979, 6.949735], [3.488324, 0.002503, 0.005775], [3.492381, 1.750416, 1.753688], [5.218741, 0.002503, 1.748995], [5.218741, 1.745723, 0.005775], [3.500495, 0.002503, 3.505129], [3.484175, 1.748096, 5.223375], [5.218741, 0.002503, 5.223375], [5.218741, 1.748096, 3.488809], [3.500495, 0.002503, 6.941622], [3.492381, 1.750416, 8.693062], [5.218741, 0.002503, 8.697756], [5.218741, 1.748096, 6.957941], [3.500495, 3.501857, 0.005775], [3.484175, 5.220103, 1.751368], [5.218741, 3.485537, 1.751368], [5.218741, 5.220103, 0.005775], [3.483085, 3.484447, 3.487719], [3.48325, 5.220103, 5.223375], [5.218741, 3.484612, 5.223375], [5.218741, 5.220103, 3.487884], [3.483085, 3.484447, 6.959031], [3.484175, 5.220103, 8.695382], [5.218741, 3.485537, 8.695382], [5.218741, 5.220103, 6.958867], [3.500495, 6.93835, 0.005775], [3.492381, 8.68979, 1.753688], [5.218741, 6.954669, 1.751368], [5.218741, 8.694484, 0.005775], [3.483085, 6.955759, 3.487719], [3.484175, 8.69211, 5.223375], [5.218741, 6.955595, 5.223375], [5.218741, 8.69211, 3.488809], [3.483085, 6.955759, 6.959031], [3.492381, 8.68979, 8.693062], [5.218741, 6.954669, 8.695382], [5.218741, 8.69211, 6.957941], [6.949158, 0.002503, 0.005775], [6.945101, 1.750416, 1.753688], [8.641404, 0.002503, 1.800712], [8.641404, 1.79744, 0.005775], [6.936988, 0.002503, 3.505129], [6.953308, 1.748096, 5.223375], [8.693122, 0.002503, 5.223375], [8.688428, 1.750416, 3.497015], [6.936988, 0.002503, 6.941622], [6.945101, 1.750416, 8.693062], [8.641404, 0.002503, 8.646038], [8.688428, 1.750416, 6.949735], [6.936988, 3.501857, 0.005775], [6.953308, 5.220103, 1.751368], [8.688428, 3.493743, 1.753688], [8.693122, 5.220103, 0.005775], [6.954398, 3.484447, 3.487719], [6.954233, 5.220103, 5.223375], [8.690748, 3.485537, 5.223375], [8.690748, 5.220103, 3.488809], [6.954398, 3.484447, 6.959031], [6.953308, 5.220103, 8.695382], [8.688428, 3.493743, 8.693062], [8.690748, 5.220103, 6.957941], [6.936988, 6.93835, 0.005775], [6.945101, 8.68979, 1.753688], [8.688428, 6.946463, 1.753688], [8.641404, 8.642766, 0.005775], [6.954398, 6.955759, 3.487719], [6.953308, 8.69211, 5.223375], [8.690748, 6.954669, 5.223375], [8.688428, 8.68979, 3.497015], [6.954398, 6.955759, 6.959031], [6.945101, 8.68979, 8.693062], [8.688428, 6.946463, 8.693062], [8.688428, 8.68979, 6.949735]]}}, {"cell": "clean Σ5(210) tilt boundary", "dft_version": "0.2.0", "k_mesh": [5, 4, 2], "energy_eV": -514375.4687607335, "stress_GPa": [[2.1371, 0.0001, -0.1348], [0.0001, 3.2277, -0.0637], [-0.1348, -0.0637, -0.5934]], "total_site_moment_bohr_magnetons": 72.12, "start_made_by": "relaxation in the learned potential PET-OMat", "start_angstrom": {"symbols": ["Ni", "Ni", "Ni", "Ni", "Ni", "Ni", "Ni", "Ni", "Ni", "Ni", "Ni", "Ni", "Ni", "Ni", "Ni", "Ni", "Ni", "Ni", "Ni", "Ni", "Ni", "Ni", "Ni", "Ni", "Ni", "Ni", "Ni", "Ni", "Ni", "Ni", "Ni", "Ni", "Ni", "Ni", "Ni", "Ni", "Ni", "Ni", "Ni", "Ni", "Ni", "Ni", "Ni", "Ni", "Ni", "Ni", "Ni", "Ni", "Ni", "Ni", "Ni", "Ni", "Ni", "Ni", "Ni", "Ni", "Ni", "Ni", "Ni", "Ni", "Ni", "Ni", "Ni", "Ni", "Ni", "Ni", "Ni", "Ni", "Ni", "Ni", "Ni", "Ni", "Ni", "Ni", "Ni", "Ni", "Ni", "Ni", "Ni", "Ni", "Ni", "Ni", "Ni", "Ni", "Ni", "Ni", "Ni", "Ni"], "cell": [[6.9568, 0.0, 0.0], [0.0, 7.777939, -0.0], [-0.028987, 1.490772, 17.769768]], "positions": [[1.725689, 1.976491, 14.00694], [3.465594, 3.524766, 14.529342], [1.725414, 5.067471, 15.390601], [1.724205, 2.766764, 16.230009], [3.46329, 4.294978, 16.908952], [6.940482, 1.99427, 17.748361], [1.750888, 2.046204, 0.839851], [3.490792, 3.594479, 1.362253], [3.485547, 1.214253, 2.464736], [1.741833, 2.018969, 4.109696], [1.741341, 7.460923, 3.548519], [6.948535, 8.245686, 12.904457], [1.735941, 1.999016, 11.820674], [3.474649, 3.552001, 11.259497], [3.475516, 1.204352, 10.425096], [1.737266, 2.798121, 9.601908], [1.737673, 8.230225, 8.861344], [3.477462, 2.002513, 8.084547], [1.73902, 3.568457, 7.284646], [1.739609, 1.229714, 6.507849], [3.479215, 2.772849, 5.767285], [3.480165, 0.477648, 4.944097], [3.464889, 5.86546, 14.00694], [5.204794, 7.413736, 14.529342], [3.464614, 8.956441, 15.390601], [3.463405, 6.655733, 16.230009], [5.20249, 8.183947, 16.908952], [1.722882, 5.88324, 17.748361], [3.490088, 5.935173, 0.839851], [5.229992, 7.483448, 1.362253], [5.224747, 5.103223, 2.464736], [3.481033, 5.907939, 4.109696], [3.480541, 3.571954, 3.548519], [1.730935, 4.356716, 12.904457], [3.475141, 5.887986, 11.820674], [5.213849, 7.44097, 11.259497], [5.214716, 5.093322, 10.425096], [3.476466, 6.68709, 9.601908], [3.476873, 4.341256, 8.861344], [5.216662, 5.891482, 8.084547], [3.47822, 7.457426, 7.284646], [3.478809, 5.118683, 6.507849], [5.218415, 6.661819, 5.767285], [5.219365, 4.366617, 4.944097], [5.204089, 1.976491, 14.00694], [6.943994, 3.524766, 14.529342], [5.203814, 5.067471, 15.390601], [5.202605, 2.766764, 16.230009], [6.94169, 4.294978, 16.908952], [3.462082, 1.99427, 17.748361], [5.229288, 2.046204, 0.839851], [6.969192, 3.594479, 1.362253], [6.963947, 1.214253, 2.464736], [5.220233, 2.018969, 4.109696], [5.219741, 7.460923, 3.548519], [3.470135, 8.245686, 12.904457], [5.214341, 1.999016, 11.820674], [6.953049, 3.552001, 11.259497], [6.953916, 1.204352, 10.425096], [5.215666, 2.798121, 9.601908], [5.216073, 8.230225, 8.861344], [6.955862, 2.002513, 8.084547], [5.21742, 3.568457, 7.284646], [5.218009, 1.229714, 6.507849], [6.957615, 2.772849, 5.767285], [6.958565, 0.477648, 4.944097], [6.943289, 5.86546, 14.00694], [1.726394, 7.413736, 14.529342], [6.943014, 8.956441, 15.390601], [6.941805, 6.655733, 16.230009], [1.72409, 8.183947, 16.908952], [5.201282, 5.88324, 17.748361], [6.968488, 5.935173, 0.839851], [1.751592, 7.483448, 1.362253], [1.746347, 5.103223, 2.464736], [6.959433, 5.907939, 4.109696], [6.958941, 3.571954, 3.548519], [5.209335, 4.356716, 12.904457], [6.953541, 5.887986, 11.820674], [1.735449, 7.44097, 11.259497], [1.736316, 5.093322, 10.425096], [6.954866, 6.68709, 9.601908], [6.955273, 4.341256, 8.861344], [1.738262, 5.891482, 8.084547], [6.95662, 7.457426, 7.284646], [6.957209, 5.118683, 6.507849], [1.740015, 6.661819, 5.767285], [1.740965, 4.366617, 4.944097]]}, "relaxed_by_dft_angstrom": {"symbols": ["Ni", "Ni", "Ni", "Ni", "Ni", "Ni", "Ni", "Ni", "Ni", "Ni", "Ni", "Ni", "Ni", "Ni", "Ni", "Ni", "Ni", "Ni", "Ni", "Ni", "Ni", "Ni", "Ni", "Ni", "Ni", "Ni", "Ni", "Ni", "Ni", "Ni", "Ni", "Ni", "Ni", "Ni", "Ni", "Ni", "Ni", "Ni", "Ni", "Ni", "Ni", "Ni", "Ni", "Ni", "Ni", "Ni", "Ni", "Ni", "Ni", "Ni", "Ni", "Ni", "Ni", "Ni", "Ni", "Ni", "Ni", "Ni", "Ni", "Ni", "Ni", "Ni", "Ni", "Ni", "Ni", "Ni", "Ni", "Ni", "Ni", "Ni", "Ni", "Ni", "Ni", "Ni", "Ni", "Ni", "Ni", "Ni", "Ni", "Ni", "Ni", "Ni", "Ni", "Ni", "Ni", "Ni", "Ni", "Ni"], "cell": [[6.9568, 0.0, 0.0], [0.0, 7.777939, 0.0], [-0.028987, 1.490772, 17.769768]], "positions": [[1.725985, 1.972552, 14.000252], [3.465675, 3.532944, 14.53777], [1.725301, 5.07047, 15.395501], [1.724402, 2.764962, 16.223142], [3.463093, 4.296779, 16.915819], [6.940594, 1.991271, 17.74346], [1.750807, 2.038026, 0.831423], [3.490496, 3.598417, 1.368941], [3.485881, 1.221099, 2.466996], [1.742325, 2.009432, 4.12137], [1.741879, 7.462393, 3.549347], [6.948201, 8.238841, 12.902197], [1.735403, 1.997546, 11.819846], [3.474157, 3.561537, 11.247823], [3.475233, 1.210341, 10.416541], [1.736974, 2.797215, 9.600503], [1.737571, 8.229402, 8.856808], [3.477402, 2.004237, 8.085435], [1.739079, 3.566733, 7.283758], [1.739711, 1.230537, 6.512385], [3.479508, 2.773755, 5.76869], [3.480449, 0.471659, 4.952652], [3.465185, 5.861522, 14.000252], [5.204875, 7.421913, 14.53777], [3.464501, 8.95944, 15.395501], [3.463602, 6.653932, 16.223142], [5.202293, 8.185749, 16.915819], [1.722994, 5.880241, 17.74346], [3.490007, 5.926995, 0.831423], [5.229696, 7.487387, 1.368941], [5.225081, 5.110068, 2.466996], [3.481525, 5.898402, 4.12137], [3.481079, 3.573424, 3.549347], [1.730601, 4.349871, 12.902197], [3.474603, 5.886515, 11.819846], [5.213357, 7.450507, 11.247823], [5.214433, 5.09931, 10.416541], [3.476174, 6.686184, 9.600503], [3.476771, 4.340433, 8.856808], [5.216602, 5.893207, 8.085435], [3.478279, 7.455702, 7.283758], [3.478911, 5.119506, 6.512385], [5.218708, 6.662724, 5.76869], [5.219649, 4.360629, 4.952652], [5.204385, 1.972552, 14.000252], [6.944075, 3.532944, 14.53777], [5.203701, 5.07047, 15.395501], [5.202802, 2.764962, 16.223142], [6.941493, 4.296779, 16.915819], [3.462194, 1.991271, 17.74346], [5.229207, 2.038026, 0.831423], [6.968896, 3.598417, 1.368941], [6.964281, 1.221099, 2.466996], [5.220725, 2.009432, 4.12137], [5.220279, 7.462393, 3.549347], [3.469801, 8.238841, 12.902197], [5.213803, 1.997546, 11.819846], [6.952557, 3.561537, 11.247823], [6.953633, 1.210341, 10.416541], [5.215374, 2.797215, 9.600503], [5.215971, 8.229402, 8.856808], [6.955802, 2.004237, 8.085435], [5.217479, 3.566733, 7.283758], [5.218111, 1.230537, 6.512385], [6.957908, 2.773755, 5.76869], [6.958849, 0.471659, 4.952652], [6.943585, 5.861522, 14.000252], [1.726475, 7.421913, 14.53777], [6.942901, 8.95944, 15.395501], [6.942002, 6.653932, 16.223142], [1.723893, 8.185749, 16.915819], [5.201394, 5.880241, 17.74346], [6.968407, 5.926995, 0.831423], [1.751296, 7.487387, 1.368941], [1.746681, 5.110068, 2.466996], [6.959925, 5.898402, 4.12137], [6.959479, 3.573424, 3.549347], [5.209001, 4.349871, 12.902197], [6.953003, 5.886515, 11.819846], [1.734957, 7.450507, 11.247823], [1.736033, 5.09931, 10.416541], [6.954574, 6.686184, 9.600503], [6.955171, 4.340433, 8.856808], [1.738202, 5.893207, 8.085435], [6.956679, 7.455702, 7.283758], [6.957311, 5.119506, 6.512385], [1.740308, 6.662724, 5.76869], [1.741249, 4.360629, 4.952652]]}}, {"cell": "Σ5(210) tilt boundary with one Sn", "site": "in place of one Ni, 0.0 Å from site 3, 12 neighbours at 2.62–2.66 Å and the next at 3.47", "energy_from_the_grain_eV": -1.015, "dft_version": "0.2.0", "k_mesh": [5, 4, 2], "energy_eV": -514569.5630361891, "stress_GPa": [[0.6038, 0.0001, -0.1387], [0.0001, 1.7849, -0.0658], [-0.1387, -0.0658, -2.6188]], "total_site_moment_bohr_magnetons": 69.3, "start_made_by": "relaxation in the learned potential PET-OMat", "start_angstrom": {"symbols": ["Ni", "Ni", "Ni", "Ni", "Ni", "Ni", "Ni", "Ni", "Ni", "Ni", "Ni", "Ni", "Ni", "Ni", "Ni", "Ni", "Ni", "Ni", "Ni", "Ni", "Ni", "Ni", "Ni", "Ni", "Ni", "Ni", "Ni", "Ni", "Ni", "Ni", "Ni", "Ni", "Ni", "Ni", "Ni", "Ni", "Ni", "Ni", "Ni", "Ni", "Ni", "Ni", "Ni", "Ni", "Ni", "Ni", "Ni", "Ni", "Ni", "Ni", "Ni", "Ni", "Ni", "Ni", "Ni", "Sn", "Ni", "Ni", "Ni", "Ni", "Ni", "Ni", "Ni", "Ni", "Ni", "Ni", "Ni", "Ni", "Ni", "Ni", "Ni", "Ni", "Ni", "Ni", "Ni", "Ni", "Ni", "Ni", "Ni", "Ni", "Ni", "Ni", "Ni", "Ni", "Ni", "Ni", "Ni", "Ni"], "cell": [[6.9568, 0.0, 0.0], [0.0, 7.777939, 0.0], [-0.028987, 1.490772, 17.769768]], "positions": [[1.663682, 2.008434, 14.030109], [3.465986, 3.515751, 14.567247], [1.722603, 5.06789, 15.423334], [1.723027, 2.77417, 16.264228], [3.463854, 4.305506, 16.936742], [6.941158, 2.007002, 17.782008], [1.748749, 2.057084, 0.867761], [3.490413, 3.613217, 1.380427], [3.485156, 1.22973, 2.485779], [1.741376, 2.016093, 4.116774], [1.741599, 7.464945, 3.564369], [6.948615, 8.221612, 12.910643], [1.668396, 2.020747, 11.803993], [3.474232, 3.53035, 11.234034], [3.47571, 1.231495, 10.357444], [1.73523, 2.790481, 9.575012], [1.738274, 8.226655, 8.818565], [3.477262, 2.007716, 8.052491], [1.739298, 3.5663, 7.267707], [1.738953, 1.2321, 6.493958], [3.479135, 2.776717, 5.757968], [3.479725, 0.475609, 4.952548], [3.465225, 5.820811, 14.027424], [5.244595, 7.415137, 14.640708], [3.464686, 8.997126, 15.469643], [3.464294, 6.661207, 16.248639], [5.201049, 8.196633, 16.966721], [1.727168, 5.891123, 17.766481], [3.490448, 5.943087, 0.85988], [5.229358, 7.506806, 1.396266], [5.222155, 5.115956, 2.480241], [3.481088, 5.903027, 4.123553], [3.479983, 3.580036, 3.553463], [1.721883, 4.338078, 12.908656], [3.474242, 5.830587, 11.802676], [5.251336, 7.432707, 11.161641], [5.216191, 5.083176, 10.400121], [3.476002, 6.6779, 9.586309], [3.476498, 4.332394, 8.845988], [5.212341, 5.886246, 8.073546], [3.477896, 7.453248, 7.271845], [3.47858, 5.117946, 6.505758], [5.217518, 6.66084, 5.768198], [5.219334, 4.365171, 4.94895], [5.267933, 2.009337, 14.030334], [6.944745, 3.570945, 14.593254], [5.207221, 5.067581, 15.42287], [5.205453, 2.774121, 16.264588], [6.941919, 4.3035, 16.953542], [3.462855, 2.017329, 17.79096], [5.231781, 2.057121, 0.868622], [6.969353, 3.62131, 1.38419], [6.964741, 1.227603, 2.485006], [5.220589, 2.016162, 4.116151], [5.218273, 7.46548, 3.564475], [3.4699, 8.229906, 12.909961], [5.279987, 2.020713, 11.804469], [6.952469, 3.587136, 11.203633], [6.953314, 1.204957, 10.364627], [5.216501, 2.790667, 9.575229], [5.21491, 8.226462, 8.818694], [6.955481, 2.002498, 8.060698], [5.216584, 3.566388, 7.267786], [5.218149, 1.232008, 6.493738], [6.957468, 2.776119, 5.760595], [6.958396, 0.475073, 4.95117], [6.943747, 5.86637, 14.009479], [1.687454, 7.415281, 14.640305], [6.94311, 8.969299, 15.460806], [6.942533, 6.648078, 16.271921], [1.726019, 8.196562, 16.966681], [5.198418, 5.890757, 17.766567], [6.968506, 5.944542, 0.86698], [1.752164, 7.506755, 1.39595], [1.749208, 5.116632, 2.480615], [6.959175, 5.903548, 4.119367], [6.95848, 3.578847, 3.554781], [5.217821, 4.337965, 12.908797], [6.952606, 5.879169, 11.820171], [1.697123, 7.432219, 11.160806], [1.734133, 5.08273, 10.400234], [6.954225, 6.662521, 9.564362], [6.955096, 4.332599, 8.829477], [1.741773, 5.886234, 8.073574], [6.956288, 7.45301, 7.267455], [6.956884, 5.119704, 6.501915], [1.740623, 6.660851, 5.768231], [1.740513, 4.365408, 4.948934]]}, "relaxed_by_dft_angstrom": {"symbols": ["Ni", "Ni", "Ni", "Ni", "Ni", "Ni", "Ni", "Ni", "Ni", "Ni", "Ni", "Ni", "Ni", "Ni", "Ni", "Ni", "Ni", "Ni", "Ni", "Ni", "Ni", "Ni", "Ni", "Ni", "Ni", "Ni", "Ni", "Ni", "Ni", "Ni", "Ni", "Ni", "Ni", "Ni", "Ni", "Ni", "Ni", "Ni", "Ni", "Ni", "Ni", "Ni", "Ni", "Ni", "Ni", "Ni", "Ni", "Ni", "Ni", "Ni", "Ni", "Ni", "Ni", "Ni", "Ni", "Sn", "Ni", "Ni", "Ni", "Ni", "Ni", "Ni", "Ni", "Ni", "Ni", "Ni", "Ni", "Ni", "Ni", "Ni", "Ni", "Ni", "Ni", "Ni", "Ni", "Ni", "Ni", "Ni", "Ni", "Ni", "Ni", "Ni", "Ni", "Ni", "Ni", "Ni", "Ni", "Ni"], "cell": [[6.9568, 0.0, 0.0], [0.0, 7.777939, 0.0], [-0.028987, 1.490772, 17.769768]], "positions": [[1.656929, 2.009706, 14.029578], [3.465732, 3.512392, 14.562219], [1.724896, 5.068325, 15.423103], [1.723908, 2.775231, 16.265469], [3.463288, 4.303185, 16.936818], [6.94067, 2.007955, 17.782449], [1.750299, 2.054841, 0.869389], [3.490692, 3.609614, 1.381644], [3.485929, 1.226813, 2.483521], [1.742232, 2.018689, 4.115039], [1.741453, 7.467325, 3.563884], [6.948218, 8.226371, 12.910766], [1.661795, 2.022606, 11.80663], [3.474085, 3.526821, 11.238441], [3.475325, 1.233346, 10.363642], [1.737275, 2.791588, 9.575436], [1.739226, 8.228078, 8.819224], [3.477264, 2.007421, 8.052661], [1.739661, 3.567423, 7.267039], [1.739119, 1.232577, 6.493769], [3.479366, 2.777557, 5.758076], [3.480261, 0.477874, 4.950544], [3.465306, 5.822902, 14.028168], [5.247849, 7.407122, 14.648386], [3.464365, 8.99831, 15.463704], [3.463737, 6.660449, 16.251804], [5.200347, 8.197223, 16.965465], [1.72637, 5.890358, 17.767554], [3.490056, 5.941406, 0.861956], [5.22968, 7.503018, 1.39583], [5.221676, 5.114438, 2.480325], [3.481356, 5.905942, 4.120917], [3.480953, 3.582594, 3.554758], [1.714456, 4.343649, 12.909596], [3.474412, 5.830436, 11.803613], [5.254602, 7.424844, 11.153933], [5.214067, 5.082136, 10.40073], [3.475971, 6.67804, 9.585766], [3.476533, 4.331576, 8.844845], [5.212378, 5.887174, 8.073675], [3.478048, 7.454416, 7.271321], [3.478657, 5.119016, 6.503177], [5.217359, 6.662341, 5.767147], [5.220714, 4.367865, 4.947196], [5.274416, 2.010388, 14.029529], [6.944274, 3.566392, 14.598103], [5.204521, 5.068116, 15.422941], [5.203462, 2.775164, 16.265476], [6.941648, 4.30539, 16.951839], [3.46222, 2.013737, 17.790174], [5.229786, 2.054841, 0.869229], [6.968951, 3.615252, 1.385209], [6.964242, 1.227312, 2.483421], [5.220669, 2.018674, 4.115167], [5.220235, 7.467282, 3.563885], [3.469856, 8.2373, 12.910258], [5.286351, 2.02195, 11.806595], [6.952389, 3.582243, 11.19908], [6.953459, 1.204781, 10.36153], [5.214752, 2.791628, 9.575463], [5.21405, 8.228008, 8.819292], [6.955665, 2.00433, 8.061707], [5.216528, 3.5674, 7.267063], [5.21839, 1.232537, 6.493844], [6.957723, 2.777193, 5.760834], [6.958652, 0.477706, 4.950829], [6.943929, 5.863237, 14.011486], [1.683371, 7.407368, 14.647856], [6.943068, 8.969896, 15.465683], [6.942207, 6.650016, 16.273146], [1.726022, 8.197158, 16.965454], [5.198298, 5.890437, 17.767491], [6.96846, 5.941936, 0.869185], [1.751514, 7.503002, 1.395831], [1.750046, 5.114385, 2.48025], [6.959814, 5.906418, 4.116556], [6.959281, 3.580384, 3.555292], [5.225188, 4.343593, 12.909261], [6.952677, 5.876083, 11.819559], [1.693863, 7.424653, 11.153365], [1.735901, 5.081937, 10.400833], [6.954288, 6.664301, 9.564547], [6.954968, 4.335027, 8.829706], [1.741934, 5.887193, 8.073725], [6.956489, 7.45452, 7.266905], [6.957127, 5.120029, 6.500778], [1.7412, 6.662342, 5.767119], [1.739821, 4.367812, 4.94714]]}}, {"cell": "Σ5(210) tilt boundary with one Sn", "site": "in place of one Ni, 0.3 Å from site 2, 11 neighbours at 2.48–2.80 Å and the next at 3.03", "energy_from_the_grain_eV": -0.651, "dft_version": "0.2.0", "k_mesh": [5, 4, 2], "energy_eV": -514569.22290646384, "stress_GPa": [[0.4319, 0.003, -0.1361], [0.003, 1.4883, 0.1799], [-0.1361, 0.1799, -1.9808]], "total_site_moment_bohr_magnetons": 69.34, "start_made_by": "relaxation in the learned potential PET-OMat", "start_angstrom": {"symbols": ["Ni", "Sn", "Ni", "Ni", "Ni", "Ni", "Ni", "Ni", "Ni", "Ni", "Ni", "Ni", "Ni", "Ni", "Ni", "Ni", "Ni", "Ni", "Ni", "Ni", "Ni", "Ni", "Ni", "Ni", "Ni", "Ni", "Ni", "Ni", "Ni", "Ni", "Ni", "Ni", "Ni", "Ni", "Ni", "Ni", "Ni", "Ni", "Ni", "Ni", "Ni", "Ni", "Ni", "Ni", "Ni", "Ni", "Ni", "Ni", "Ni", "Ni", "Ni", "Ni", "Ni", "Ni", "Ni", "Ni", "Ni", "Ni", "Ni", "Ni", "Ni", "Ni", "Ni", "Ni", "Ni", "Ni", "Ni", "Ni", "Ni", "Ni", "Ni", "Ni", "Ni", "Ni", "Ni", "Ni", "Ni", "Ni", "Ni", "Ni", "Ni", "Ni", "Ni", "Ni", "Ni", "Ni", "Ni", "Ni"], "cell": [[6.9568, 0.0, 0.0], [0.0, 7.777939, 0.0], [-0.028987, 1.490772, 17.769768]], "positions": [[1.579765, 1.867182, 14.003732], [3.468017, 3.466568, 14.26346], [1.717863, 5.072343, 15.431725], [1.708347, 2.722061, 16.252815], [3.463699, 4.260047, 16.945059], [6.940763, 1.962356, 17.797758], [1.754161, 2.010887, 0.847667], [3.490613, 3.562485, 1.398935], [3.485267, 1.217435, 2.48431], [1.743362, 2.031569, 4.126157], [1.740709, 7.485615, 3.567632], [6.948229, 8.163669, 12.874904], [1.725877, 2.02959, 11.818564], [3.474641, 3.590622, 11.235732], [3.475293, 1.242003, 10.415661], [1.743156, 2.820104, 9.590611], [1.739667, 8.255123, 8.853197], [3.477336, 2.02695, 8.082422], [1.740164, 3.590003, 7.281385], [1.739084, 1.254252, 6.514061], [3.47946, 2.79502, 5.774246], [3.480096, 0.494204, 4.962104], [3.463405, 5.968041, 14.000222], [5.232978, 7.390664, 14.586643], [3.464624, 8.888915, 15.398304], [3.463517, 6.609348, 16.267267], [5.185611, 8.1443, 16.960724], [1.725419, 5.846776, 17.780849], [3.489697, 5.896248, 0.873642], [5.22287, 7.463952, 1.395438], [5.227611, 5.10417, 2.490751], [3.481334, 5.921772, 4.12357], [3.480412, 3.59843, 3.569531], [1.593995, 4.406012, 12.831288], [3.475282, 5.897258, 11.817642], [5.193805, 7.477074, 11.23368], [5.214247, 5.130667, 10.392424], [3.475803, 6.711751, 9.594386], [3.47663, 4.367825, 8.844614], [5.21536, 5.919882, 8.076838], [3.477887, 7.479882, 7.284608], [3.478627, 5.144304, 6.509537], [5.218738, 6.685788, 5.772957], [5.220173, 4.383801, 4.961446], [5.351756, 1.864486, 14.003703], [6.943426, 3.534968, 14.599397], [5.211093, 5.073542, 15.430565], [5.219657, 2.721702, 16.252391], [6.941013, 4.267703, 16.951497], [3.462614, 1.958766, 17.756085], [5.225782, 2.010512, 0.847659], [6.968719, 3.569297, 1.395039], [6.963917, 1.220822, 2.48847], [5.219038, 2.031646, 4.126186], [5.219988, 7.485917, 3.567771], [3.47062, 8.270316, 12.908267], [5.223345, 2.029004, 11.817938], [6.952557, 3.581365, 11.168962], [6.954001, 1.223376, 10.411235], [5.209038, 2.820009, 9.590328], [5.213822, 8.254816, 8.853008], [6.955658, 2.027525, 8.087056], [5.21608, 3.59037, 7.281506], [5.218243, 1.253925, 6.514259], [6.957268, 2.794718, 5.776911], [6.958569, 0.495882, 4.960539], [6.944428, 5.855851, 14.009286], [1.69734, 7.392395, 14.587957], [6.942864, 8.906752, 15.508814], [6.942288, 6.620388, 16.268753], [1.740778, 8.144406, 16.961166], [5.199369, 5.847036, 17.780712], [6.968465, 5.902054, 0.865408], [1.758054, 7.464413, 1.395334], [1.743149, 5.103704, 2.49104], [6.959432, 5.921087, 4.123964], [6.958965, 3.593897, 3.569723], [5.346419, 4.404774, 12.829435], [6.952096, 5.941911, 11.792988], [1.754839, 7.476904, 11.234946], [1.736699, 5.130572, 10.393536], [6.954801, 6.713256, 9.584347], [6.955337, 4.367694, 8.834961], [1.739245, 5.919645, 8.076927], [6.95667, 7.481875, 7.281938], [6.957236, 5.144607, 6.509029], [1.739635, 6.685799, 5.772844], [1.740299, 4.383715, 4.961501]]}, "relaxed_by_dft_angstrom": {"symbols": ["Ni", "Sn", "Ni", "Ni", "Ni", "Ni", "Ni", "Ni", "Ni", "Ni", "Ni", "Ni", "Ni", "Ni", "Ni", "Ni", "Ni", "Ni", "Ni", "Ni", "Ni", "Ni", "Ni", "Ni", "Ni", "Ni", "Ni", "Ni", "Ni", "Ni", "Ni", "Ni", "Ni", "Ni", "Ni", "Ni", "Ni", "Ni", "Ni", "Ni", "Ni", "Ni", "Ni", "Ni", "Ni", "Ni", "Ni", "Ni", "Ni", "Ni", "Ni", "Ni", "Ni", "Ni", "Ni", "Ni", "Ni", "Ni", "Ni", "Ni", "Ni", "Ni", "Ni", "Ni", "Ni", "Ni", "Ni", "Ni", "Ni", "Ni", "Ni", "Ni", "Ni", "Ni", "Ni", "Ni", "Ni", "Ni", "Ni", "Ni", "Ni", "Ni", "Ni", "Ni", "Ni", "Ni", "Ni", "Ni"], "cell": [[6.9568, 0.0, 0.0], [0.0, 7.777939, 0.0], [-0.028987, 1.490772, 17.769768]], "positions": [[1.578273, 1.866776, 14.007313], [3.467418, 3.463142, 14.256463], [1.715318, 5.074185, 15.430892], [1.70549, 2.721364, 16.25754], [3.462995, 4.259488, 16.94056], [6.940499, 1.963321, 17.796105], [1.752821, 2.013889, 0.85075], [3.490475, 3.564969, 1.395767], [3.485732, 1.216492, 2.482741], [1.742707, 2.029434, 4.125534], [1.741285, 7.483116, 3.566314], [6.947908, 8.167812, 12.876908], [1.727765, 2.028059, 11.823481], [3.474307, 3.588261, 11.232958], [3.474992, 1.242868, 10.415735], [1.742671, 2.820525, 9.5932], [1.738895, 8.25556, 8.854786], [3.477209, 2.026297, 8.083113], [1.73969, 3.589836, 7.283296], [1.739659, 1.253415, 6.513959], [3.479332, 2.795495, 5.774977], [3.480327, 0.493593, 4.960052], [3.46449, 5.983027, 13.999771], [5.237534, 7.390813, 14.582538], [3.464447, 8.886699, 15.404278], [3.463401, 6.60748, 16.2684], [5.18653, 8.143043, 16.957835], [1.723082, 5.847856, 17.781285], [3.48993, 5.89977, 0.872818], [5.222619, 7.463464, 1.393209], [5.226553, 5.100905, 2.489129], [3.481381, 5.91841, 4.121597], [3.481008, 3.591396, 3.567137], [1.590706, 4.414946, 12.820674], [3.474743, 5.903832, 11.819837], [5.193232, 7.475199, 11.236418], [5.214482, 5.129392, 10.396548], [3.47595, 6.710024, 9.59416], [3.476552, 4.367848, 8.847624], [5.215683, 5.919338, 8.077814], [3.47818, 7.479318, 7.283981], [3.478801, 5.143416, 6.510077], [5.218751, 6.685396, 5.772021], [5.219311, 4.38259, 4.960409], [5.353485, 1.865094, 14.006988], [6.943741, 3.531595, 14.590358], [5.21348, 5.074672, 15.430588], [5.221442, 2.721235, 16.257179], [6.941274, 4.270414, 16.949619], [3.462161, 1.963847, 17.758322], [5.227031, 2.013924, 0.850595], [6.968907, 3.56799, 1.39342], [6.963857, 1.214873, 2.487863], [5.220059, 2.029424, 4.125611], [5.220661, 7.483003, 3.566274], [3.470658, 8.27217, 12.906362], [5.221602, 2.027624, 11.822603], [6.95271, 3.580518, 11.179147], [6.95382, 1.22503, 10.416065], [5.209442, 2.820482, 9.592844], [5.214452, 8.255641, 8.854743], [6.955722, 2.027212, 8.087872], [5.21658, 3.589832, 7.283248], [5.217905, 1.253455, 6.513979], [6.95777, 2.79454, 5.77661], [6.958706, 0.495009, 4.959659], [6.943966, 5.851403, 14.011642], [1.693167, 7.391312, 14.582783], [6.943125, 8.907088, 15.507888], [6.942006, 6.623496, 16.266352], [1.739694, 8.142998, 16.957996], [5.201168, 5.847945, 17.781225], [6.96825, 5.903282, 0.865966], [1.758369, 7.463366, 1.393311], [1.744696, 5.101004, 2.489164], [6.959831, 5.91859, 4.122914], [6.959383, 3.592277, 3.56866], [5.349705, 4.413005, 12.818468], [6.952099, 5.945262, 11.793459], [1.754771, 7.475162, 11.237166], [1.735703, 5.129553, 10.397257], [6.954561, 6.715821, 9.585473], [6.955167, 4.367087, 8.839607], [1.738902, 5.919294, 8.077889], [6.95655, 7.481368, 7.282129], [6.957167, 5.143433, 6.510071], [1.739998, 6.685375, 5.772081], [1.741332, 4.382587, 4.960427]]}}, {"cell": "Σ5(210) tilt boundary with one Sn", "site": "in place of one Ni, 0.1 Å from site 1, with like sites only 2.18 Å apart, 10 neighbours at 2.31–2.70 Å and the next at 3.37", "energy_from_the_grain_eV": -0.394, "dft_version": "0.2.0", "k_mesh": [5, 4, 2], "energy_eV": -514568.9369736962, "stress_GPa": [[0.3161, 0.0033, -0.129], [0.0033, 1.349, 0.156], [-0.129, 0.156, -2.736]], "total_site_moment_bohr_magnetons": 69.24, "start_made_by": "relaxation in the learned potential PET-OMat", "start_angstrom": {"symbols": ["Ni", "Ni", "Ni", "Ni", "Ni", "Ni", "Ni", "Ni", "Ni", "Ni", "Ni", "Ni", "Ni", "Ni", "Ni", "Ni", "Ni", "Ni", "Ni", "Ni", "Ni", "Ni", "Ni", "Ni", "Ni", "Ni", "Ni", "Ni", "Ni", "Ni", "Ni", "Ni", "Ni", "Ni", "Ni", "Ni", "Ni", "Ni", "Ni", "Ni", "Ni", "Ni", "Ni", "Ni", "Ni", "Ni", "Ni", "Ni", "Ni", "Ni", "Ni", "Ni", "Ni", "Ni", "Ni", "Ni", "Ni", "Ni", "Ni", "Ni", "Ni", "Ni", "Ni", "Ni", "Ni", "Ni", "Ni", "Ni", "Ni", "Ni", "Ni", "Ni", "Ni", "Ni", "Ni", "Ni", "Ni", "Ni", "Sn", "Ni", "Ni", "Ni", "Ni", "Ni", "Ni", "Ni", "Ni", "Ni"], "cell": [[6.9568, 0.0, 0.0], [0.0, 7.777939, 0.0], [-0.028987, 1.490772, 17.769768]], "positions": [[1.755592, 1.915351, 14.02261], [3.465389, 3.479237, 14.601067], [1.776305, 5.00787, 15.468451], [1.726656, 2.704435, 16.248957], [3.462972, 4.233323, 16.97894], [6.940503, 1.94781, 17.76122], [1.745603, 1.99793, 0.847166], [3.490003, 3.555, 1.401976], [3.484891, 1.21365, 2.471924], [1.743119, 2.041786, 4.102515], [1.742445, 7.493651, 3.553369], [6.947232, 8.413019, 12.907993], [1.766017, 2.054923, 11.82662], [3.474229, 3.61044, 11.220204], [3.475934, 1.308305, 10.354663], [1.72944, 2.829676, 9.58178], [1.740913, 8.272942, 8.813941], [3.477849, 2.042931, 8.050401], [1.734115, 3.600505, 7.267701], [1.739046, 1.267072, 6.486075], [3.479754, 2.805673, 5.759676], [3.480345, 0.505822, 4.942438], [3.464308, 5.825146, 14.021067], [5.222544, 7.364886, 14.561157], [3.464392, 8.892163, 15.42345], [3.46344, 6.605098, 16.253664], [5.198523, 8.138861, 16.941219], [1.731487, 5.841831, 17.784792], [3.489565, 5.890314, 0.856348], [5.228905, 7.450537, 1.383302], [5.221462, 5.103122, 2.48342], [3.481526, 5.931022, 4.110711], [3.480727, 3.610027, 3.566993], [1.785351, 4.285406, 12.959076], [3.474994, 5.922934, 11.829803], [5.123138, 7.555832, 11.17331], [5.178999, 5.125026, 10.372715], [3.476579, 6.723129, 9.566928], [3.477161, 4.361799, 8.807513], [5.213794, 5.927852, 8.058947], [3.47834, 7.490749, 7.260205], [3.479014, 5.152424, 6.489399], [5.218214, 6.693913, 5.755409], [5.223804, 4.392332, 4.948704], [5.175041, 1.915768, 14.022381], [6.944236, 3.42363, 14.569276], [5.151189, 5.007864, 15.4687], [5.200605, 2.704295, 16.249116], [6.941042, 4.25286, 16.92558], [3.462385, 1.940311, 17.765422], [5.233771, 1.997841, 0.848062], [6.968959, 3.557126, 1.380426], [6.964308, 1.2125, 2.473677], [5.219674, 2.041755, 4.102167], [5.21885, 7.494114, 3.553533], [3.469391, 8.223797, 12.926917], [5.182702, 2.055951, 11.826611], [6.952818, 3.549286, 11.222225], [6.953882, 1.241735, 10.40535], [5.223328, 2.829776, 9.581641], [5.213399, 8.272523, 8.814249], [6.955961, 2.036677, 8.067672], [5.222816, 3.600778, 7.267799], [5.219099, 1.266779, 6.486162], [6.9577, 2.80617, 5.758745], [6.958907, 0.506046, 4.939504], [6.942395, 5.707547, 14.225278], [1.707014, 7.364664, 14.561191], [6.942645, 8.899825, 15.417352], [6.941574, 6.62546, 16.316538], [1.727539, 8.138818, 16.941039], [5.19285, 5.841893, 17.785364], [6.968173, 5.89478, 0.878414], [1.751591, 7.450883, 1.382957], [1.749289, 5.102643, 2.483695], [6.959654, 5.92955, 4.107016], [6.959057, 3.603842, 3.552861], [5.154222, 4.286769, 12.960718], [6.953956, 6.011073, 11.937128], [1.826445, 7.555428, 11.170948], [1.77268, 5.124996, 10.3723], [6.955018, 6.737398, 9.538095], [6.955569, 4.376163, 8.838231], [1.741474, 5.927726, 8.05891], [6.95694, 7.495828, 7.248655], [6.957488, 5.155546, 6.498205], [1.740879, 6.693895, 5.755289], [1.737102, 4.392288, 4.948676]]}, "relaxed_by_dft_angstrom": {"symbols": ["Ni", "Ni", "Ni", "Ni", "Ni", "Ni", "Ni", "Ni", "Ni", "Ni", "Ni", "Ni", "Ni", "Ni", "Ni", "Ni", "Ni", "Ni", "Ni", "Ni", "Ni", "Ni", "Ni", "Ni", "Ni", "Ni", "Ni", "Ni", "Ni", "Ni", "Ni", "Ni", "Ni", "Ni", "Ni", "Ni", "Ni", "Ni", "Ni", "Ni", "Ni", "Ni", "Ni", "Ni", "Ni", "Ni", "Ni", "Ni", "Ni", "Ni", "Ni", "Ni", "Ni", "Ni", "Ni", "Ni", "Ni", "Ni", "Ni", "Ni", "Ni", "Ni", "Ni", "Ni", "Ni", "Ni", "Ni", "Ni", "Ni", "Ni", "Ni", "Ni", "Ni", "Ni", "Ni", "Ni", "Ni", "Ni", "Sn", "Ni", "Ni", "Ni", "Ni", "Ni", "Ni", "Ni", "Ni", "Ni"], "cell": [[6.9568, 0.0, 0.0], [0.0, 7.777939, 0.0], [-0.028987, 1.490772, 17.769768]], "positions": [[1.74981, 1.925471, 14.026035], [3.465677, 3.484959, 14.597518], [1.770797, 5.013761, 15.464193], [1.72442, 2.712591, 16.253915], [3.462478, 4.238667, 16.973313], [6.940288, 1.951486, 17.765552], [1.746416, 2.002368, 0.852164], [3.490181, 3.557598, 1.398946], [3.485605, 1.213231, 2.472103], [1.743937, 2.042314, 4.100557], [1.742203, 7.495052, 3.553616], [6.947221, 8.394727, 12.919614], [1.756941, 2.041888, 11.826966], [3.474105, 3.593167, 11.230244], [3.475863, 1.299621, 10.365526], [1.731234, 2.823719, 9.582515], [1.743545, 8.271237, 8.814714], [3.477686, 2.041477, 8.054225], [1.735008, 3.601243, 7.269859], [1.738813, 1.26783, 6.486199], [3.479597, 2.806677, 5.759623], [3.480578, 0.507362, 4.941862], [3.465012, 5.831408, 14.017512], [5.21512, 7.370919, 14.565297], [3.464015, 8.904269, 15.425606], [3.462922, 6.608188, 16.251533], [5.198668, 8.143234, 16.941213], [1.729536, 5.84429, 17.784218], [3.489614, 5.893542, 0.853217], [5.227617, 7.450929, 1.384003], [5.22195, 5.101472, 2.481055], [3.481549, 5.931721, 4.108545], [3.481215, 3.609693, 3.564848], [1.788832, 4.277388, 12.9589], [3.474804, 5.90841, 11.823922], [5.119508, 7.542387, 11.173666], [5.174059, 5.115423, 10.366095], [3.476786, 6.723133, 9.5661], [3.477164, 4.359199, 8.808627], [5.211853, 5.927892, 8.055406], [3.478567, 7.491993, 7.259176], [3.479101, 5.153946, 6.489073], [5.218209, 6.695662, 5.754203], [5.22299, 4.393839, 4.948002], [5.18051, 1.924886, 14.025808], [6.943388, 3.434669, 14.583763], [5.156858, 5.014116, 15.465385], [5.202058, 2.712536, 16.253846], [6.941191, 4.256255, 16.934652], [3.461843, 1.945966, 17.766822], [5.232826, 2.002424, 0.85193], [6.968641, 3.560293, 1.385018], [6.963872, 1.21219, 2.473812], [5.219261, 2.04231, 4.10071], [5.220226, 7.494978, 3.553686], [3.469286, 8.230236, 12.928783], [5.192335, 2.043348, 11.826915], [6.953176, 3.529902, 11.212504], [6.953686, 1.229244, 10.403305], [5.221594, 2.823956, 9.582427], [5.210747, 8.271109, 8.815227], [6.956008, 2.035007, 8.0678], [5.221912, 3.60125, 7.269732], [5.219418, 1.267803, 6.486385], [6.958037, 2.808543, 5.759688], [6.958974, 0.508561, 4.938663], [6.941968, 5.729185, 14.217763], [1.714622, 7.370684, 14.56493], [6.942609, 8.905054, 15.418026], [6.941262, 6.629901, 16.314679], [1.726598, 8.143157, 16.941121], [5.19391, 5.844495, 17.784556], [6.967877, 5.899447, 0.876335], [1.752863, 7.450795, 1.383953], [1.749027, 5.101354, 2.480916], [6.960026, 5.929741, 4.104699], [6.959592, 3.604065, 3.555735], [5.150493, 4.279556, 12.959947], [6.954638, 5.9977, 11.922258], [1.830315, 7.542342, 11.17107], [1.777507, 5.115446, 10.364995], [6.95501, 6.736166, 9.530199], [6.955381, 4.376768, 8.840371], [1.743594, 5.927976, 8.055137], [6.95692, 7.496432, 7.248928], [6.957479, 5.155659, 6.497834], [1.741099, 6.695675, 5.754104], [1.738104, 4.393788, 4.947998]]}}, {"cell": "clean Σ9(221) tilt boundary", "dft_version": "0.2.0", "k_mesh": [5, 5, 2], "energy_eV": -561138.5082560682, "stress_GPa": [[1.4584, -0.0, 0.0], [-0.0, -0.1694, -0.0], [0.0, -0.0, -0.5328]], "total_site_moment_bohr_magnetons": 76.3, "start_made_by": "relaxation in the learned potential PET-OMat", "start_angstrom": {"symbols": ["Ni", "Ni", "Ni", "Ni", "Ni", "Ni", "Ni", "Ni", "Ni", "Ni", "Ni", "Ni", "Ni", "Ni", "Ni", "Ni", "Ni", "Ni", "Ni", "Ni", "Ni", "Ni", "Ni", "Ni", "Ni", "Ni", "Ni", "Ni", "Ni", "Ni", "Ni", "Ni", "Ni", "Ni", "Ni", "Ni", "Ni", "Ni", "Ni", "Ni", "Ni", "Ni", "Ni", "Ni", "Ni", "Ni", "Ni", "Ni", "Ni", "Ni", "Ni", "Ni", "Ni", "Ni", "Ni", "Ni", "Ni", "Ni", "Ni", "Ni", "Ni", "Ni", "Ni", "Ni", "Ni", "Ni", "Ni", "Ni", "Ni", "Ni", "Ni", "Ni", "Ni", "Ni", "Ni", "Ni", "Ni", "Ni", "Ni", "Ni", "Ni", "Ni", "Ni", "Ni", "Ni", "Ni", "Ni", "Ni", "Ni", "Ni", "Ni", "Ni", "Ni", "Ni", "Ni", "Ni"], "cell": [[7.378801, -0.0, -0.0], [0.0, 7.378801, -0.0], [0.0, 0.0, 19.057389]], "positions": [[3.07473, 4.954453, 14.376013], [4.304531, 1.265053, 15.427289], [3.07473, 3.251976, 15.909833], [4.304531, 5.379614, 16.408877], [3.07473, 7.372618, 17.054974], [4.304531, 2.057032, 17.678856], [3.07473, 4.133414, 18.191449], [4.304531, 6.157367, 18.790021], [0.61513, 0.814702, 0.331964], [1.84493, 2.904012, 0.885254], [0.61513, 4.940148, 1.484586], [1.84493, 6.964101, 2.083158], [0.61513, 1.661682, 2.595752], [1.84493, 3.724896, 3.219634], [0.61513, 5.717901, 3.86573], [1.84493, 0.466738, 4.364774], [1.84493, 6.941376, 13.893469], [3.07473, 1.690213, 13.394425], [1.84493, 3.683218, 12.748328], [3.07473, 5.746432, 12.124446], [1.84493, 0.444014, 11.611853], [3.07473, 2.467966, 11.013281], [1.84493, 4.504102, 10.413949], [3.07473, 6.593412, 9.860659], [1.84493, 1.250748, 9.261327], [3.07473, 3.2747, 8.662755], [1.84493, 5.351082, 8.150161], [3.07473, 0.035496, 7.526279], [1.84493, 2.0285, 6.880183], [3.07473, 4.156139, 6.381139], [1.84493, 6.143061, 5.898594], [3.07473, 2.453661, 4.847318], [5.534331, 4.954453, 14.376013], [6.764131, 1.265053, 15.427289], [5.534331, 3.251976, 15.909833], [6.764131, 5.379614, 16.408877], [5.534331, 7.372618, 17.054974], [6.764131, 2.057032, 17.678856], [5.534331, 4.133414, 18.191449], [6.764131, 6.157367, 18.790021], [3.07473, 0.814702, 0.331964], [4.304531, 2.904012, 0.885254], [3.07473, 4.940148, 1.484586], [4.304531, 6.964101, 2.083158], [3.07473, 1.661682, 2.595752], [4.304531, 3.724896, 3.219634], [3.07473, 5.717901, 3.86573], [4.304531, 0.466738, 4.364774], [4.304531, 6.941376, 13.893469], [5.534331, 1.690213, 13.394425], [4.304531, 3.683218, 12.748328], [5.534331, 5.746432, 12.124446], [4.304531, 0.444014, 11.611853], [5.534331, 2.467966, 11.013281], [4.304531, 4.504102, 10.413949], [5.534331, 6.593412, 9.860659], [4.304531, 1.250748, 9.261327], [5.534331, 3.2747, 8.662755], [4.304531, 5.351082, 8.150161], [5.534331, 0.035496, 7.526279], [4.304531, 2.0285, 6.880183], [5.534331, 4.156139, 6.381139], [4.304531, 6.143061, 5.898594], [5.534331, 2.453661, 4.847318], [0.61513, 4.954453, 14.376013], [1.84493, 1.265053, 15.427289], [0.61513, 3.251976, 15.909833], [1.84493, 5.379614, 16.408877], [0.61513, 7.372618, 17.054974], [1.84493, 2.057032, 17.678856], [0.61513, 4.133414, 18.191449], [1.84493, 6.157367, 18.790021], [5.534331, 0.814702, 0.331964], [6.764131, 2.904012, 0.885254], [5.534331, 4.940148, 1.484586], [6.764131, 6.964101, 2.083158], [5.534331, 1.661682, 2.595752], [6.764131, 3.724896, 3.219634], [5.534331, 5.717901, 3.86573], [6.764131, 0.466738, 4.364774], [6.764131, 6.941376, 13.893469], [0.61513, 1.690213, 13.394425], [6.764131, 3.683218, 12.748328], [0.61513, 5.746432, 12.124446], [6.764131, 0.444014, 11.611853], [0.61513, 2.467966, 11.013281], [6.764131, 4.504102, 10.413949], [0.61513, 6.593412, 9.860659], [6.764131, 1.250748, 9.261327], [0.61513, 3.2747, 8.662755], [6.764131, 5.351082, 8.150161], [0.61513, 0.035496, 7.526279], [6.764131, 2.0285, 6.880183], [0.61513, 4.156139, 6.381139], [6.764131, 6.143061, 5.898594], [0.61513, 2.453661, 4.847318]]}, "relaxed_by_dft_angstrom": {"symbols": ["Ni", "Ni", "Ni", "Ni", "Ni", "Ni", "Ni", "Ni", "Ni", "Ni", "Ni", "Ni", "Ni", "Ni", "Ni", "Ni", "Ni", "Ni", "Ni", "Ni", "Ni", "Ni", "Ni", "Ni", "Ni", "Ni", "Ni", "Ni", "Ni", "Ni", "Ni", "Ni", "Ni", "Ni", "Ni", "Ni", "Ni", "Ni", "Ni", "Ni", "Ni", "Ni", "Ni", "Ni", "Ni", "Ni", "Ni", "Ni", "Ni", "Ni", "Ni", "Ni", "Ni", "Ni", "Ni", "Ni", "Ni", "Ni", "Ni", "Ni", "Ni", "Ni", "Ni", "Ni", "Ni", "Ni", "Ni", "Ni", "Ni", "Ni", "Ni", "Ni", "Ni", "Ni", "Ni", "Ni", "Ni", "Ni", "Ni", "Ni", "Ni", "Ni", "Ni", "Ni", "Ni", "Ni", "Ni", "Ni", "Ni", "Ni", "Ni", "Ni", "Ni", "Ni", "Ni", "Ni"], "cell": [[7.378801, 0.0, 0.0], [0.0, 7.378801, 0.0], [0.0, 0.0, 19.057389]], "positions": [[3.07473, 4.957067, 14.374823], [4.304531, 1.267666, 15.428479], [3.07473, 3.258985, 15.918489], [4.304531, 5.375549, 16.419784], [3.07473, 7.376169, 17.06123], [4.304531, 2.056796, 17.678115], [3.07473, 4.130511, 18.196071], [4.304531, 6.160526, 18.795124], [0.61513, 0.817953, 0.330651], [1.84493, 2.90076, 0.886568], [0.61513, 4.936989, 1.479484], [1.84493, 6.967003, 2.078536], [0.61513, 1.661918, 2.596492], [1.84493, 3.721346, 3.213377], [0.61513, 5.721965, 3.854824], [1.84493, 0.459728, 4.356119], [1.84493, 6.948386, 13.884813], [3.07473, 1.686149, 13.383518], [1.84493, 3.686769, 12.742072], [3.07473, 5.746197, 12.125187], [1.84493, 0.441111, 11.607231], [3.07473, 2.471125, 11.008178], [1.84493, 4.507354, 10.415262], [3.07473, 6.590161, 9.859345], [1.84493, 1.247589, 9.266429], [3.07473, 3.277603, 8.667377], [1.84493, 5.351318, 8.149421], [3.07473, 0.031945, 7.532536], [1.84493, 2.032565, 6.891089], [3.07473, 4.149129, 6.389794], [1.84493, 6.140448, 5.899784], [3.07473, 2.451047, 4.846129], [5.534331, 4.957067, 14.374823], [6.764131, 1.267666, 15.428479], [5.534331, 3.258985, 15.918489], [6.764131, 5.375549, 16.419784], [5.534331, 7.376169, 17.06123], [6.764131, 2.056796, 17.678115], [5.534331, 4.130511, 18.196071], [6.764131, 6.160526, 18.795124], [3.07473, 0.817953, 0.330651], [4.304531, 2.90076, 0.886568], [3.07473, 4.936989, 1.479484], [4.304531, 6.967003, 2.078536], [3.07473, 1.661918, 2.596492], [4.304531, 3.721346, 3.213377], [3.07473, 5.721965, 3.854824], [4.304531, 0.459728, 4.356119], [4.304531, 6.948386, 13.884813], [5.534331, 1.686149, 13.383518], [4.304531, 3.686769, 12.742072], [5.534331, 5.746197, 12.125187], [4.304531, 0.441111, 11.607231], [5.534331, 2.471125, 11.008178], [4.304531, 4.507354, 10.415262], [5.534331, 6.590161, 9.859345], [4.304531, 1.247589, 9.266429], [5.534331, 3.277603, 8.667377], [4.304531, 5.351318, 8.149421], [5.534331, 0.031945, 7.532536], [4.304531, 2.032565, 6.891089], [5.534331, 4.149129, 6.389794], [4.304531, 6.140448, 5.899784], [5.534331, 2.451047, 4.846129], [0.61513, 4.957067, 14.374823], [1.84493, 1.267666, 15.428479], [0.61513, 3.258985, 15.918489], [1.84493, 5.375549, 16.419784], [0.61513, 7.376169, 17.06123], [1.84493, 2.056796, 17.678115], [0.61513, 4.130511, 18.196071], [1.84493, 6.160526, 18.795124], [5.534331, 0.817953, 0.330651], [6.764131, 2.90076, 0.886568], [5.534331, 4.936989, 1.479484], [6.764131, 6.967003, 2.078536], [5.534331, 1.661918, 2.596492], [6.764131, 3.721346, 3.213377], [5.534331, 5.721965, 3.854824], [6.764131, 0.459728, 4.356119], [6.764131, 6.948386, 13.884813], [0.61513, 1.686149, 13.383518], [6.764131, 3.686769, 12.742072], [0.61513, 5.746197, 12.125187], [6.764131, 0.441111, 11.607231], [0.61513, 2.471125, 11.008178], [6.764131, 4.507354, 10.415262], [0.61513, 6.590161, 9.859345], [6.764131, 1.247589, 9.266429], [0.61513, 3.277603, 8.667377], [6.764131, 5.351318, 8.149421], [0.61513, 0.031945, 7.532536], [6.764131, 2.032565, 6.891089], [0.61513, 4.149129, 6.389794], [6.764131, 6.140448, 5.899784], [0.61513, 2.451047, 4.846129]]}}, {"cell": "Σ9(221) tilt boundary with one Sn", "site": "in place of one Ni, 0.3 Å from site 2, with like sites only 2.46 Å apart, 11 neighbours at 2.39–2.74 Å and the next at 3.20", "energy_from_the_grain_eV": -0.506, "dft_version": "0.2.0", "k_mesh": [5, 5, 2], "energy_eV": -561332.1049866335, "stress_GPa": [[-0.0569, -0.0, -0.0], [-0.0, -1.7359, 0.305], [-0.0, 0.305, -2.2398]], "total_site_moment_bohr_magnetons": 73.95, "start_made_by": "relaxation in the learned potential PET-OMat", "start_angstrom": {"symbols": ["Ni", "Ni", "Ni", "Ni", "Ni", "Ni", "Ni", "Ni", "Ni", "Ni", "Ni", "Ni", "Ni", "Ni", "Ni", "Ni", "Ni", "Ni", "Ni", "Ni", "Ni", "Ni", "Ni", "Ni", "Ni", "Ni", "Ni", "Ni", "Ni", "Ni", "Ni", "Ni", "Ni", "Ni", "Ni", "Ni", "Ni", "Ni", "Ni", "Ni", "Ni", "Ni", "Ni", "Ni", "Ni", "Ni", "Ni", "Ni", "Ni", "Ni", "Ni", "Ni", "Ni", "Ni", "Ni", "Ni", "Ni", "Ni", "Ni", "Ni", "Ni", "Ni", "Ni", "Ni", "Ni", "Ni", "Sn", "Ni", "Ni", "Ni", "Ni", "Ni", "Ni", "Ni", "Ni", "Ni", "Ni", "Ni", "Ni", "Ni", "Ni", "Ni", "Ni", "Ni", "Ni", "Ni", "Ni", "Ni", "Ni", "Ni", "Ni", "Ni", "Ni", "Ni", "Ni", "Ni"], "cell": [[7.378801, 0.0, 0.0], [0.0, 7.378801, 0.0], [0.0, 0.0, 19.057389]], "positions": [[3.075361, 5.004905, 14.384076], [4.305475, 1.190952, 15.474522], [3.125968, 3.225901, 15.909053], [4.305475, 5.355013, 16.44919], [3.095162, 7.346925, 17.155397], [4.305475, 2.034629, 17.712097], [3.074983, 4.10634, 18.210291], [4.305475, 6.117313, 18.851764], [0.616074, 0.802193, 0.365923], [1.844997, 2.88782, 0.906953], [0.616074, 4.917246, 1.524678], [1.845162, 6.949443, 2.111501], [0.616074, 1.652697, 2.614274], [1.846248, 3.70361, 3.24316], [0.616074, 5.702952, 3.88186], [1.845737, 0.454245, 4.365637], [1.87584, 7.000961, 13.735668], [3.081713, 1.742416, 13.416175], [1.838906, 3.734703, 12.745311], [3.082961, 5.762352, 12.090719], [1.851704, 0.490081, 11.551573], [3.075306, 2.514164, 11.015094], [1.847789, 4.53373, 10.393016], [3.079068, 6.618949, 9.841122], [1.84691, 1.286162, 9.253698], [3.076614, 3.305653, 8.660207], [1.847324, 5.372799, 8.13629], [3.076678, 0.060091, 7.529391], [1.846379, 2.060907, 6.900082], [3.076587, 4.164492, 6.37434], [1.847068, 6.15634, 5.909275], [3.077065, 2.434488, 4.865946], [5.535589, 5.004905, 14.384076], [6.710882, 1.066942, 15.455246], [5.484981, 3.225901, 15.909053], [6.743962, 5.403942, 16.446559], [5.515787, 7.346925, 17.155397], [6.750389, 2.023259, 17.71161], [5.535966, 4.10634, 18.210291], [6.764312, 6.129185, 18.847559], [3.079823, 0.794588, 0.38054], [4.305475, 2.886879, 0.909858], [3.073206, 4.911525, 1.515668], [4.305475, 6.945806, 2.11323], [3.075609, 1.653459, 2.619057], [4.305475, 3.705317, 3.241767], [3.076048, 5.703404, 3.881591], [4.305475, 0.452647, 4.367123], [4.305475, 6.978727, 13.84302], [5.529237, 1.742416, 13.416175], [4.305475, 3.728907, 12.747852], [5.527988, 5.762352, 12.090719], [4.305475, 0.482396, 11.603898], [5.535644, 2.514164, 11.015094], [4.305475, 4.529981, 10.398587], [5.531881, 6.618949, 9.841122], [4.305475, 1.282333, 9.272823], [5.534336, 3.305653, 8.660207], [4.305475, 5.371843, 8.141204], [5.534271, 0.060091, 7.529391], [4.305475, 2.058, 6.906019], [5.534362, 4.164492, 6.37434], [4.305475, 6.156159, 5.912186], [5.533884, 2.434488, 4.865946], [0.616074, 5.166167, 14.331467], [1.900068, 1.066942, 15.455246], [0.616074, 3.193932, 15.679377], [1.866987, 5.403942, 16.446559], [0.616074, 7.348686, 17.142672], [1.86056, 2.023259, 17.71161], [0.616074, 4.116824, 18.221677], [1.846637, 6.129185, 18.847559], [5.531126, 0.794588, 0.38054], [6.765952, 2.88782, 0.906953], [5.537744, 4.911525, 1.515668], [6.765787, 6.949443, 2.111501], [5.535341, 1.653459, 2.619057], [6.764702, 3.70361, 3.24316], [5.534902, 5.703404, 3.881591], [6.765212, 0.454245, 4.365637], [6.735109, 7.000961, 13.735668], [0.616074, 1.68481, 13.365033], [6.772043, 3.734703, 12.745311], [0.616074, 5.782196, 12.051112], [6.759246, 0.490081, 11.551573], [0.616074, 2.516367, 11.002444], [6.763161, 4.53373, 10.393016], [0.616074, 6.624293, 9.819348], [6.764039, 1.286162, 9.253698], [0.616074, 3.308953, 8.656589], [6.763626, 5.372799, 8.13629], [0.616074, 0.062575, 7.518295], [6.76457, 2.060907, 6.900082], [0.616074, 4.165473, 6.370622], [6.763881, 6.15634, 5.909275], [0.616074, 2.433712, 4.863645]]}, "relaxed_by_dft_angstrom": {"symbols": ["Ni", "Ni", "Ni", "Ni", "Ni", "Ni", "Ni", "Ni", "Ni", "Ni", "Ni", "Ni", "Ni", "Ni", "Ni", "Ni", "Ni", "Ni", "Ni", "Ni", "Ni", "Ni", "Ni", "Ni", "Ni", "Ni", "Ni", "Ni", "Ni", "Ni", "Ni", "Ni", "Ni", "Ni", "Ni", "Ni", "Ni", "Ni", "Ni", "Ni", "Ni", "Ni", "Ni", "Ni", "Ni", "Ni", "Ni", "Ni", "Ni", "Ni", "Ni", "Ni", "Ni", "Ni", "Ni", "Ni", "Ni", "Ni", "Ni", "Ni", "Ni", "Ni", "Ni", "Ni", "Ni", "Ni", "Sn", "Ni", "Ni", "Ni", "Ni", "Ni", "Ni", "Ni", "Ni", "Ni", "Ni", "Ni", "Ni", "Ni", "Ni", "Ni", "Ni", "Ni", "Ni", "Ni", "Ni", "Ni", "Ni", "Ni", "Ni", "Ni", "Ni", "Ni", "Ni", "Ni"], "cell": [[7.378801, 0.0, 0.0], [0.0, 7.378801, 0.0], [0.0, 0.0, 19.057389]], "positions": [[3.07524, 5.001688, 14.386066], [4.305475, 1.199428, 15.474024], [3.133004, 3.228533, 15.925281], [4.305475, 5.353753, 16.450917], [3.095975, 7.345155, 17.149512], [4.305475, 2.02906, 17.716973], [3.076052, 4.107569, 18.217822], [4.305475, 6.120879, 18.850123], [0.616074, 0.799135, 0.361559], [1.843296, 2.884435, 0.908189], [0.616074, 4.91878, 1.520783], [1.844778, 6.948445, 2.110721], [0.616074, 1.647813, 2.613449], [1.846036, 3.70183, 3.2402], [0.616074, 5.700617, 3.879181], [1.845606, 0.454576, 4.367732], [1.872488, 7.00156, 13.746978], [3.082686, 1.740826, 13.411603], [1.839828, 3.73542, 12.742335], [3.083164, 5.766295, 12.093571], [1.852949, 0.488802, 11.556469], [3.074564, 2.513376, 11.013948], [1.847116, 4.535549, 10.394946], [3.079197, 6.621603, 9.841249], [1.847222, 1.285769, 9.252294], [3.076542, 3.306483, 8.659919], [1.847326, 5.375458, 8.138312], [3.076516, 0.061057, 7.527528], [1.846261, 2.063347, 6.899053], [3.076324, 4.166412, 6.375781], [1.847053, 6.15583, 5.907994], [3.076364, 2.436016, 4.865242], [5.535709, 5.001688, 14.386066], [6.703489, 1.064693, 15.454065], [5.477945, 3.228533, 15.925281], [6.743025, 5.402289, 16.446703], [5.514975, 7.345155, 17.149512], [6.752881, 2.026143, 17.713246], [5.534898, 4.107569, 18.217822], [6.763564, 6.131531, 18.84347], [3.079393, 0.792446, 0.378241], [4.305475, 2.883124, 0.911886], [3.072595, 4.911459, 1.515138], [4.305475, 6.944989, 2.113068], [3.075083, 1.649798, 2.619382], [4.305475, 3.703747, 3.239719], [3.076253, 5.701261, 3.881883], [4.305475, 0.453397, 4.370783], [4.305475, 6.976769, 13.851195], [5.528263, 1.740826, 13.411603], [4.305475, 3.731387, 12.744437], [5.527785, 5.766295, 12.093571], [4.305475, 0.482656, 11.602277], [5.536385, 2.513376, 11.013948], [4.305475, 4.531953, 10.399746], [5.531752, 6.621603, 9.841249], [4.305475, 1.282616, 9.269222], [5.534408, 3.306483, 8.659919], [4.305475, 5.373081, 8.141929], [5.534433, 0.061057, 7.527528], [4.305475, 2.059843, 6.904177], [5.534626, 4.166412, 6.375781], [4.305475, 6.155749, 5.911234], [5.534586, 2.436016, 4.865242], [0.616074, 5.166238, 14.326274], [1.90746, 1.064693, 15.454065], [0.616074, 3.181899, 15.651038], [1.867924, 5.402289, 16.446703], [0.616074, 7.347149, 17.130374], [1.858069, 2.026143, 17.713246], [0.616074, 4.119899, 18.2218], [1.847386, 6.131531, 18.84347], [5.531556, 0.792446, 0.378241], [6.767653, 2.884435, 0.908189], [5.538354, 4.911459, 1.515138], [6.766171, 6.948445, 2.110721], [5.535866, 1.649798, 2.619382], [6.764913, 3.70183, 3.2402], [5.534696, 5.701261, 3.881883], [6.765344, 0.454576, 4.367732], [6.738461, 7.00156, 13.746978], [0.616074, 1.686306, 13.365024], [6.771122, 3.73542, 12.742335], [0.616074, 5.785585, 12.05276], [6.758, 0.488802, 11.556469], [0.616074, 2.512791, 11.002433], [6.763834, 4.535549, 10.394946], [0.616074, 6.627168, 9.821782], [6.763728, 1.285769, 9.252294], [0.616074, 3.309088, 8.657559], [6.763624, 5.375458, 8.138312], [0.616074, 0.063938, 7.517083], [6.764688, 2.063347, 6.899053], [0.616074, 4.167389, 6.372973], [6.763896, 6.15583, 5.907994], [0.616074, 2.436002, 4.862238]]}}, {"cell": "Σ9(221) tilt boundary with one Sn", "site": "in place of one Ni, 0.2 Å from site 3, with like sites only 2.46 Å apart, 13 neighbours at 2.50–3.19 Å and the next at 3.58", "energy_from_the_grain_eV": -0.445, "dft_version": "0.2.0", "k_mesh": [5, 5, 2], "energy_eV": -561332.0302869058, "stress_GPa": [[-0.3983, -0.0, -0.0], [-0.0, -1.3821, 0.3958], [-0.0, 0.3958, -2.5818]], "total_site_moment_bohr_magnetons": 73.97, "start_made_by": "relaxation in the learned potential PET-OMat", "start_angstrom": {"symbols": ["Ni", "Ni", "Ni", "Ni", "Ni", "Ni", "Ni", "Ni", "Ni", "Ni", "Ni", "Ni", "Ni", "Ni", "Ni", "Ni", "Ni", "Ni", "Ni", "Ni", "Ni", "Ni", "Ni", "Ni", "Ni", "Ni", "Ni", "Ni", "Sn", "Ni", "Ni", "Ni", "Ni", "Ni", "Ni", "Ni", "Ni", "Ni", "Ni", "Ni", "Ni", "Ni", "Ni", "Ni", "Ni", "Ni", "Ni", "Ni", "Ni", "Ni", "Ni", "Ni", "Ni", "Ni", "Ni", "Ni", "Ni", "Ni", "Ni", "Ni", "Ni", "Ni", "Ni", "Ni", "Ni", "Ni", "Ni", "Ni", "Ni", "Ni", "Ni", "Ni", "Ni", "Ni", "Ni", "Ni", "Ni", "Ni", "Ni", "Ni", "Ni", "Ni", "Ni", "Ni", "Ni", "Ni", "Ni", "Ni", "Ni", "Ni", "Ni", "Ni", "Ni", "Ni", "Ni", "Ni"], "cell": [[7.378801, 0.0, 0.0], [0.0, 7.378801, 0.0], [0.0, 0.0, 19.057389]], "positions": [[3.076752, 4.944014, 14.389028], [4.306858, 1.290966, 15.427513], [3.076698, 3.271577, 15.930935], [4.305896, 5.402092, 16.412859], [3.075448, 7.39936, 17.046616], [4.30668, 2.075992, 17.674405], [3.076538, 4.157857, 18.183923], [4.30483, 6.192026, 18.777284], [0.615248, 0.840243, 0.313399], [1.845874, 2.931966, 0.863144], [0.615889, 4.975413, 1.451192], [1.845874, 6.987568, 2.052284], [0.614385, 1.69292, 2.556615], [1.845874, 3.766531, 3.163422], [0.617232, 5.748935, 3.863974], [1.845874, 0.493714, 4.288805], [1.845874, 6.933068, 13.932772], [3.076707, 1.662093, 13.393409], [1.845874, 3.66127, 12.772354], [3.074899, 5.718359, 12.163752], [1.845874, 0.404457, 11.657675], [3.077665, 2.445441, 11.043272], [1.845874, 4.469997, 10.449354], [3.0776, 6.538062, 9.914685], [1.845874, 1.1978, 9.358004], [3.093108, 3.258801, 8.706166], [1.845874, 5.304382, 8.180692], [3.122918, -0.074871, 7.642969], [1.845874, 1.905347, 6.815168], [3.093198, 4.213867, 6.373569], [1.845874, 6.211385, 5.914672], [3.124274, 2.537757, 4.756616], [5.535275, 4.94995, 14.385701], [6.763691, 1.290966, 15.427513], [5.535275, 3.273173, 15.926442], [6.764653, 5.402092, 16.412859], [5.535275, 7.400017, 17.051719], [6.76387, 2.075992, 17.674405], [5.535275, 4.15949, 18.180797], [6.76572, 6.192026, 18.777284], [3.0765, 0.840243, 0.313399], [4.307985, 2.931805, 0.864053], [3.07586, 4.975413, 1.451192], [4.303049, 6.995257, 2.073314], [3.077363, 1.69292, 2.556615], [4.318289, 3.781231, 3.15515], [3.074516, 5.748935, 3.863974], [4.306932, 0.496067, 4.345932], [4.305104, 6.936516, 13.919249], [5.535275, 1.659284, 13.3882], [4.307104, 3.662118, 12.773931], [5.535275, 5.726772, 12.154036], [4.304344, 0.41108, 11.633189], [5.535275, 2.445234, 11.03764], [4.312677, 4.47959, 10.458176], [5.535275, 6.557722, 9.888819], [4.308919, 1.22146, 9.307955], [5.535275, 3.237573, 8.690307], [4.320782, 5.295699, 8.181439], [5.535275, 0.001039, 7.586641], [4.351584, 2.003791, 6.875684], [5.535275, 4.155685, 6.403283], [4.322354, 6.18382, 5.909378], [5.535275, 2.511351, 4.810682], [0.614996, 4.944014, 14.389028], [1.845874, 1.294821, 15.428427], [0.615051, 3.271577, 15.930935], [1.845874, 5.400062, 16.412801], [0.6163, 7.39936, 17.046616], [1.845874, 2.076925, 17.673512], [0.61521, 4.157857, 18.183923], [1.845874, 6.188718, 18.773876], [5.535275, 0.841131, 0.324488], [6.762565, 2.931805, 0.864053], [5.535275, 4.982734, 1.4437], [6.7675, 6.995257, 2.073314], [5.535275, 1.69488, 2.580176], [6.752261, 3.781231, 3.15515], [5.535275, 5.760802, 3.848916], [6.763617, 0.496067, 4.345932], [6.765445, 6.936516, 13.919249], [0.615041, 1.662093, 13.393409], [6.763446, 3.662118, 12.773931], [0.616849, 5.718359, 12.163752], [6.766205, 0.41108, 11.633189], [0.614084, 2.445441, 11.043272], [6.757872, 4.47959, 10.458176], [0.614149, 6.538062, 9.914685], [6.76163, 1.22146, 9.307955], [0.598641, 3.258801, 8.706166], [6.749768, 5.295699, 8.181439], [0.568831, -0.074871, 7.642969], [6.718965, 2.003791, 6.875684], [0.598551, 4.213867, 6.373569], [6.748196, 6.18382, 5.909378], [0.567474, 2.537757, 4.756616]]}, "relaxed_by_dft_angstrom": {"symbols": ["Ni", "Ni", "Ni", "Ni", "Ni", "Ni", "Ni", "Ni", "Ni", "Ni", "Ni", "Ni", "Ni", "Ni", "Ni", "Ni", "Ni", "Ni", "Ni", "Ni", "Ni", "Ni", "Ni", "Ni", "Ni", "Ni", "Ni", "Ni", "Sn", "Ni", "Ni", "Ni", "Ni", "Ni", "Ni", "Ni", "Ni", "Ni", "Ni", "Ni", "Ni", "Ni", "Ni", "Ni", "Ni", "Ni", "Ni", "Ni", "Ni", "Ni", "Ni", "Ni", "Ni", "Ni", "Ni", "Ni", "Ni", "Ni", "Ni", "Ni", "Ni", "Ni", "Ni", "Ni", "Ni", "Ni", "Ni", "Ni", "Ni", "Ni", "Ni", "Ni", "Ni", "Ni", "Ni", "Ni", "Ni", "Ni", "Ni", "Ni", "Ni", "Ni", "Ni", "Ni", "Ni", "Ni", "Ni", "Ni", "Ni", "Ni", "Ni", "Ni", "Ni", "Ni", "Ni", "Ni"], "cell": [[7.378801, 0.0, 0.0], [0.0, 7.378801, 0.0], [0.0, 0.0, 19.057389]], "positions": [[3.07669, 4.944455, 14.38963], [4.30735, 1.290889, 15.427826], [3.076563, 3.27124, 15.929396], [4.305746, 5.401779, 16.412939], [3.075098, 7.399787, 17.046619], [4.306514, 2.077365, 17.6741], [3.076545, 4.157888, 18.184561], [4.305091, 6.192103, 18.777772], [0.615178, 0.84095, 0.313297], [1.845874, 2.932109, 0.864565], [0.616481, 4.974638, 1.454432], [1.845874, 6.989606, 2.053991], [0.614862, 1.693923, 2.559577], [1.845874, 3.76342, 3.167561], [0.620017, 5.749901, 3.86232], [1.845874, 0.498606, 4.292883], [1.845874, 6.932216, 13.927342], [3.076764, 1.662423, 13.392957], [1.845874, 3.662896, 12.771501], [3.075286, 5.719564, 12.163061], [1.845874, 0.4056, 11.655097], [3.076913, 2.445519, 11.042814], [1.845874, 4.471719, 10.450654], [3.077223, 6.538831, 9.913984], [1.845874, 1.19898, 9.353178], [3.091188, 3.260846, 8.707638], [1.845874, 5.306853, 8.185558], [3.131675, -0.07798, 7.640699], [1.845874, 1.889648, 6.801411], [3.091944, 4.213255, 6.378256], [1.845874, 6.207238, 5.9191], [3.130802, 2.540446, 4.759507], [5.535275, 4.949991, 14.38631], [6.7632, 1.290889, 15.427826], [5.535275, 3.273997, 15.925528], [6.764803, 5.401779, 16.412939], [5.535275, 7.400367, 17.052371], [6.764035, 2.077365, 17.6741], [5.535275, 4.160087, 18.18087], [6.765459, 6.192103, 18.777772], [3.076571, 0.84095, 0.313297], [4.307757, 2.932355, 0.864633], [3.075267, 4.974638, 1.454432], [4.302956, 6.996019, 2.071225], [3.076887, 1.693923, 2.559577], [4.320674, 3.78044, 3.158101], [3.071732, 5.749901, 3.86232], [4.309707, 0.494823, 4.340462], [4.304811, 6.936258, 13.918701], [5.535275, 1.661025, 13.389491], [4.306784, 3.663822, 12.772083], [5.535275, 5.727435, 12.154444], [4.303553, 0.412318, 11.634382], [5.535275, 2.444459, 11.036626], [4.312974, 4.48031, 10.45792], [5.535275, 6.55948, 9.888336], [4.309312, 1.221251, 9.306242], [5.535275, 3.241144, 8.69176], [4.321119, 5.293549, 8.179568], [5.535275, -0.001672, 7.586384], [4.353572, 2.004928, 6.880374], [5.535275, 4.155644, 6.401616], [4.321777, 6.180744, 5.906058], [5.535275, 2.505824, 4.814844], [0.615059, 4.944455, 14.38963], [1.845874, 1.293157, 15.427863], [0.615186, 3.27124, 15.929396], [1.845874, 5.399561, 16.413455], [0.616651, 7.399787, 17.046619], [1.845874, 2.077068, 17.673958], [0.615204, 4.157888, 18.184561], [1.845874, 6.188296, 18.775776], [5.535275, 0.841952, 0.321801], [6.762793, 2.932355, 0.864633], [5.535275, 4.981185, 1.446326], [6.767594, 6.996019, 2.071225], [5.535275, 1.696101, 2.577132], [6.749876, 3.78044, 3.158101], [5.535275, 5.760253, 3.847769], [6.760842, 0.494823, 4.340462], [6.765739, 6.936258, 13.918701], [0.614984, 1.662423, 13.392957], [6.763766, 3.663822, 12.772083], [0.616462, 5.719564, 12.163061], [6.766997, 0.412318, 11.634382], [0.614836, 2.445519, 11.042814], [6.757575, 4.48031, 10.45792], [0.614525, 6.538831, 9.913984], [6.761238, 1.221251, 9.306242], [0.60056, 3.260846, 8.707638], [6.749431, 5.293549, 8.179568], [0.560073, -0.07798, 7.640699], [6.716978, 2.004928, 6.880374], [0.599805, 4.213255, 6.378256], [6.748773, 6.180744, 5.906058], [0.560947, 2.540446, 4.759507]]}}, {"cell": "Σ9(221) tilt boundary with one Sn", "site": "in place of one Ni, 0.2 Å from site 4, with like sites only 2.46 Å apart, 11 neighbours at 2.48–2.67 Å and the next at 3.30", "energy_from_the_grain_eV": -0.28, "dft_version": "0.2.0", "k_mesh": [5, 5, 2], "energy_eV": -561331.8937452297, "stress_GPa": [[-0.5708, -0.0, -0.0], [-0.0, -2.3276, 0.08], [-0.0, 0.08, -1.8208]], "total_site_moment_bohr_magnetons": 73.73, "start_made_by": "relaxation in the learned potential PET-OMat", "start_angstrom": {"symbols": ["Ni", "Ni", "Ni", "Ni", "Ni", "Ni", "Ni", "Ni", "Ni", "Ni", "Ni", "Ni", "Ni", "Ni", "Ni", "Ni", "Ni", "Ni", "Ni", "Ni", "Ni", "Ni", "Ni", "Ni", "Ni", "Ni", "Ni", "Ni", "Ni", "Ni", "Ni", "Ni", "Ni", "Ni", "Ni", "Ni", "Ni", "Ni", "Ni", "Ni", "Ni", "Ni", "Ni", "Ni", "Ni", "Ni", "Ni", "Ni", "Ni", "Ni", "Ni", "Ni", "Ni", "Ni", "Ni", "Ni", "Ni", "Ni", "Ni", "Sn", "Ni", "Ni", "Ni", "Ni", "Ni", "Ni", "Ni", "Ni", "Ni", "Ni", "Ni", "Ni", "Ni", "Ni", "Ni", "Ni", "Ni", "Ni", "Ni", "Ni", "Ni", "Ni", "Ni", "Ni", "Ni", "Ni", "Ni", "Ni", "Ni", "Ni", "Ni", "Ni", "Ni", "Ni", "Ni", "Ni"], "cell": [[7.378801, 0.0, 0.0], [0.0, 7.378801, 0.0], [0.0, 0.0, 19.057389]], "positions": [[3.074811, 4.973239, 14.390546], [4.305754, 1.287591, 15.43585], [3.075165, 3.271667, 15.919611], [4.305066, 5.385906, 16.429596], [3.076164, 7.388748, 17.056826], [4.305352, 2.071897, 17.677536], [3.07564, 4.139251, 18.196547], [4.305624, 6.173067, 18.787539], [0.615859, 0.834696, 0.318662], [1.845874, 2.907073, 0.884994], [0.616063, 4.942373, 1.464804], [1.845874, 6.992116, 2.047048], [0.615347, 1.671107, 2.594955], [1.845874, 3.723097, 3.208696], [0.631232, 5.746468, 3.780315], [1.845874, 0.463138, 4.355489], [1.845874, 6.957336, 13.902142], [3.074481, 1.685954, 13.397275], [1.845874, 3.693651, 12.772259], [3.077862, 5.753022, 12.147746], [1.845874, 0.438345, 11.619733], [3.067755, 2.477805, 11.049073], [1.845874, 4.519576, 10.447849], [3.075933, 6.584644, 9.872492], [1.845874, 1.236943, 9.282264], [3.056312, 3.272013, 8.720185], [1.845874, 5.350681, 8.16579], [3.031708, 0.016183, 7.513451], [1.845874, 2.029687, 6.906286], [3.041026, 4.129869, 6.423325], [1.845874, 6.102106, 5.861546], [3.073806, 2.453422, 4.849087], [5.535275, 4.970016, 14.395277], [6.764796, 1.287591, 15.43585], [5.535275, 3.272124, 15.92471], [6.765484, 5.385906, 16.429596], [5.535275, 7.388952, 17.056944], [6.765198, 2.071897, 17.677536], [5.535275, 4.139611, 18.198785], [6.764926, 6.173067, 18.787539], [3.07589, 0.834696, 0.318662], [4.305832, 2.908349, 0.88784], [3.075685, 4.942373, 1.464804], [4.305669, 6.986432, 2.049083], [3.076402, 1.671107, 2.594955], [4.305699, 3.727071, 3.217865], [3.060517, 5.746468, 3.780315], [4.301126, 0.453429, 4.342486], [4.304707, 6.956991, 13.91202], [5.535275, 1.684087, 13.396902], [4.305301, 3.688466, 12.77675], [5.535275, 5.744341, 12.164892], [4.305045, 0.437617, 11.631142], [5.535275, 2.472396, 11.045265], [4.303904, 4.506011, 10.451868], [5.535275, 6.569183, 9.902555], [4.281708, 1.258314, 9.326378], [5.535275, 3.276623, 8.722229], [4.280453, 5.302549, 8.16915], [5.535275, 0.059982, 7.394506], [4.260622, 2.144771, 6.930988], [5.535275, 4.133328, 6.421924], [4.261347, 6.015066, 5.800731], [5.535275, 2.444695, 4.859358], [0.616937, 4.973239, 14.390546], [1.845874, 1.283073, 15.434552], [0.616584, 3.271667, 15.919611], [1.845874, 5.386608, 16.427826], [0.615585, 7.388748, 17.056826], [1.845874, 2.071367, 17.675215], [0.616109, 4.139251, 18.196547], [1.845874, 6.172725, 18.786416], [5.535275, 0.834973, 0.320932], [6.764718, 2.908349, 0.88784], [5.535275, 4.942225, 1.466205], [6.764881, 6.986432, 2.049083], [5.535275, 1.67167, 2.599106], [6.764851, 3.727071, 3.217865], [5.535275, 5.743844, 3.78663], [6.769424, 0.453429, 4.342486], [6.765843, 6.956991, 13.91202], [0.617268, 1.685954, 13.397275], [6.765249, 3.688466, 12.77675], [0.613887, 5.753022, 12.147746], [6.765504, 0.437617, 11.631142], [0.623994, 2.477805, 11.049073], [6.766646, 4.506011, 10.451868], [0.615816, 6.584644, 9.872492], [6.788841, 1.258314, 9.326378], [0.635437, 3.272013, 8.720185], [6.790097, 5.302549, 8.16915], [0.660041, 0.016183, 7.513451], [6.809928, 2.144771, 6.930988], [0.650723, 4.129869, 6.423325], [6.809202, 6.015066, 5.800731], [0.617942, 2.453422, 4.849087]]}, "relaxed_by_dft_angstrom": {"symbols": ["Ni", "Ni", "Ni", "Ni", "Ni", "Ni", "Ni", "Ni", "Ni", "Ni", "Ni", "Ni", "Ni", "Ni", "Ni", "Ni", "Ni", "Ni", "Ni", "Ni", "Ni", "Ni", "Ni", "Ni", "Ni", "Ni", "Ni", "Ni", "Ni", "Ni", "Ni", "Ni", "Ni", "Ni", "Ni", "Ni", "Ni", "Ni", "Ni", "Ni", "Ni", "Ni", "Ni", "Ni", "Ni", "Ni", "Ni", "Ni", "Ni", "Ni", "Ni", "Ni", "Ni", "Ni", "Ni", "Ni", "Ni", "Ni", "Ni", "Sn", "Ni", "Ni", "Ni", "Ni", "Ni", "Ni", "Ni", "Ni", "Ni", "Ni", "Ni", "Ni", "Ni", "Ni", "Ni", "Ni", "Ni", "Ni", "Ni", "Ni", "Ni", "Ni", "Ni", "Ni", "Ni", "Ni", "Ni", "Ni", "Ni", "Ni", "Ni", "Ni", "Ni", "Ni", "Ni", "Ni"], "cell": [[7.378801, 0.0, 0.0], [0.0, 7.378801, 0.0], [0.0, 0.0, 19.057389]], "positions": [[3.073822, 4.973781, 14.390534], [4.305704, 1.283488, 15.43617], [3.075403, 3.268953, 15.916469], [4.305388, 5.384189, 16.429141], [3.07627, 7.387479, 17.058418], [4.305253, 2.071656, 17.67724], [3.075479, 4.138912, 18.195937], [4.30559, 6.171472, 18.787666], [0.616174, 0.833731, 0.319463], [1.845874, 2.908426, 0.885958], [0.615831, 4.943312, 1.467258], [1.845874, 6.989937, 2.050424], [0.615881, 1.669504, 2.595951], [1.845874, 3.72361, 3.209411], [0.629227, 5.746752, 3.783476], [1.845874, 0.463537, 4.358342], [1.845874, 6.957179, 13.902144], [3.074666, 1.687596, 13.398697], [1.845874, 3.693763, 12.769716], [3.079312, 5.753513, 12.147616], [1.845874, 0.438919, 11.620826], [3.067114, 2.477708, 11.048655], [1.845874, 4.519659, 10.448728], [3.076355, 6.584776, 9.874425], [1.845874, 1.239044, 9.281279], [3.05688, 3.272698, 8.720237], [1.845874, 5.351232, 8.169597], [3.028003, 0.015525, 7.517517], [1.845874, 2.032655, 6.90968], [3.040214, 4.131742, 6.424806], [1.845874, 6.098176, 5.865417], [3.072615, 2.453678, 4.850244], [5.535275, 4.970088, 14.39437], [6.764846, 1.283488, 15.43617], [5.535275, 3.268764, 15.920522], [6.765162, 5.384189, 16.429141], [5.535275, 7.387761, 17.059091], [6.765296, 2.071656, 17.67724], [5.535275, 4.138792, 18.197642], [6.76496, 6.171472, 18.787666], [3.075574, 0.833731, 0.319463], [4.305717, 2.909077, 0.888111], [3.075917, 4.943312, 1.467258], [4.306249, 6.984698, 2.05085], [3.075867, 1.669504, 2.595951], [4.304881, 3.724925, 3.218765], [3.062522, 5.746752, 3.783476], [4.30216, 0.455718, 4.341098], [4.305409, 6.956294, 13.908062], [5.535275, 1.685533, 13.39687], [4.305971, 3.689928, 12.775712], [5.535275, 5.744156, 12.162086], [4.305457, 0.440612, 11.630404], [5.535275, 2.472139, 11.042932], [4.304442, 4.504595, 10.449307], [5.535275, 6.571173, 9.901517], [4.280389, 1.258379, 9.325456], [5.535275, 3.278385, 8.718569], [4.279357, 5.302657, 8.171158], [5.535275, 0.067995, 7.378692], [4.255311, 2.148171, 6.928232], [5.535275, 4.13834, 6.415074], [4.257665, 6.014476, 5.800399], [5.535275, 2.446805, 4.859701], [0.617926, 4.973781, 14.390534], [1.845874, 1.280989, 15.435419], [0.616346, 3.268953, 15.916469], [1.845874, 5.384667, 16.427283], [0.615479, 7.387479, 17.058418], [1.845874, 2.071298, 17.675911], [0.61627, 4.138912, 18.195937], [1.845874, 6.171459, 18.786798], [5.535275, 0.833922, 0.321205], [6.764832, 2.909077, 0.888111], [5.535275, 4.941702, 1.467675], [6.764301, 6.984698, 2.05085], [5.535275, 1.671424, 2.598232], [6.765669, 3.724925, 3.218765], [5.535275, 5.742031, 3.791711], [6.768389, 0.455718, 4.341098], [6.76514, 6.956294, 13.908062], [0.617083, 1.687596, 13.398697], [6.764579, 3.689928, 12.775712], [0.612436, 5.753513, 12.147616], [6.765093, 0.440612, 11.630404], [0.624635, 2.477708, 11.048655], [6.766108, 4.504595, 10.449307], [0.615394, 6.584776, 9.874425], [6.790161, 1.258379, 9.325456], [0.634869, 3.272698, 8.720237], [6.791192, 5.302657, 8.171158], [0.663745, 0.015525, 7.517517], [6.815239, 2.148171, 6.928232], [0.651535, 4.131742, 6.424806], [6.812884, 6.014476, 5.800399], [0.619133, 2.453678, 4.850244]]}}, {"cell": "clean Σ5(100) twist boundary", "dft_version": "0.2.0", "k_mesh": [4, 4, 2], "energy_eV": -584519.1276178955, "stress_GPa": [[1.8382, 0.0, -0.0], [0.0, 1.8382, -0.0], [-0.0, -0.0, 0.2944]], "total_site_moment_bohr_magnetons": 81.76, "start_made_by": "relaxation in the learned potential PET-OMat", "start_angstrom": {"symbols": ["Ni", "Ni", "Ni", "Ni", "Ni", "Ni", "Ni", "Ni", "Ni", "Ni", "Ni", "Ni", "Ni", "Ni", "Ni", "Ni", "Ni", "Ni", "Ni", "Ni", "Ni", "Ni", "Ni", "Ni", "Ni", "Ni", "Ni", "Ni", "Ni", "Ni", "Ni", "Ni", "Ni", "Ni", "Ni", "Ni", "Ni", "Ni", "Ni", "Ni", "Ni", "Ni", "Ni", "Ni", "Ni", "Ni", "Ni", "Ni", "Ni", "Ni", "Ni", "Ni", "Ni", "Ni", "Ni", "Ni", "Ni", "Ni", "Ni", "Ni", "Ni", "Ni", "Ni", "Ni", "Ni", "Ni", "Ni", "Ni", "Ni", "Ni", "Ni", "Ni", "Ni", "Ni", "Ni", "Ni", "Ni", "Ni", "Ni", "Ni", "Ni", "Ni", "Ni", "Ni", "Ni", "Ni", "Ni", "Ni", "Ni", "Ni", "Ni", "Ni", "Ni", "Ni", "Ni", "Ni", "Ni", "Ni", "Ni", "Ni"], "cell": [[7.378801, -2.4596, 0.0], [2.4596, 7.378801, 0.0], [0.0, 0.0, 17.910358]], "positions": [[7.440753, 2.481685, 14.490384], [2.401467, 2.464454, 14.490384], [2.470125, 4.872627, 14.490384], [4.92111, 2.47307, 14.270208], [7.372094, 0.073512, 14.490384], [8.627154, 3.716359, 16.165516], [3.704799, 3.686226, 16.165516], [6.13742, 1.259913, 16.165516], [1.215066, 1.22978, 16.165516], [8.61051, 1.243269, 16.227133], [7.38071, -2.446131, 0.010575], [7.368825, 0.003515, 0.010575], [7.370756, 2.484954, 0.010575], [2.471463, 2.461185, 0.010575], [2.473394, 4.942624, 0.010575], [1.215066, 1.22978, 1.765991], [8.61051, 1.243269, 1.704374], [8.627154, 3.716359, 1.765991], [3.704799, 3.686226, 1.765991], [6.13742, 1.259913, 1.765991], [2.401467, 2.464454, 3.441123], [2.470125, 4.872627, 3.441123], [7.38071, -2.446131, 3.661299], [7.372094, 0.073512, 3.441123], [7.440753, 2.481685, 3.441123], [2.750388, 5.713415, 12.396301], [7.091832, -0.767276, 12.396301], [6.599965, 2.761948, 12.396301], [8.61051, 1.243269, 12.616478], [3.242254, 2.184191, 12.396301], [6.909568, 1.00253, 10.72117], [1.472448, 2.001927, 10.72117], [8.369771, 2.944212, 10.72117], [2.932652, 3.943609, 10.72117], [7.38071, -2.446131, 10.659552], [8.61051, 1.243269, 8.965753], [3.184296, 2.223574, 8.965753], [2.711005, 5.655456, 8.965753], [7.131214, -0.709317, 8.965753], [6.657924, 2.722565, 8.965753], [2.932652, 3.943609, 7.210337], [4.92111, 2.47307, 7.271954], [6.909568, 1.00253, 7.210337], [1.472448, 2.001927, 7.210337], [8.369771, 2.944212, 7.210337], [7.091832, -0.767276, 5.535205], [6.599965, 2.761948, 5.535205], [8.61051, 1.243269, 5.315029], [3.242254, 2.184191, 5.535205], [2.750388, 5.713415, 5.535205], [2.521552, 0.022085, 14.490384], [7.320667, 4.924054, 14.490384], [4.929725, -0.046574, 14.490384], [7.38071, -2.446131, 14.270208], [4.912494, 4.992713, 14.490384], [3.707953, 1.256759, 16.165516], [6.164399, -1.232974, 16.165516], [3.67782, 6.179113, 16.165516], [6.134266, 3.68938, 16.165516], [3.69131, -1.216331, 16.227133], [4.92111, 2.47307, 0.010575], [4.909225, 4.922716, 0.010575], [2.451556, 0.025354, 0.010575], [7.390664, 4.920785, 0.010575], [4.932995, 0.023423, 0.010575], [6.134266, 3.68938, 1.765991], [3.69131, -1.216331, 1.704374], [3.707953, 1.256759, 1.765991], [6.164399, -1.232974, 1.765991], [3.67782, 6.179113, 1.765991], [7.320667, 4.924054, 3.441123], [4.929725, -0.046574, 3.441123], [4.92111, 2.47307, 3.661299], [4.912494, 4.992713, 3.441123], [2.521552, 0.022085, 3.441123], [5.209988, 0.794214, 12.396301], [4.632232, 4.151925, 12.396301], [1.680764, 0.302347, 12.396301], [3.69131, -1.216331, 12.616478], [8.161455, 4.643792, 12.396301], [4.449968, 5.921731, 10.72117], [6.391649, 4.461528, 10.72117], [3.450571, 0.484611, 10.72117], [5.392252, -0.975592, 10.72117], [4.92111, 2.47307, 10.659552], [3.69131, -1.216331, 8.965753], [8.103496, 4.683174, 8.965753], [5.170605, 0.736255, 8.965753], [4.671614, 4.209884, 8.965753], [1.738723, 0.262965, 8.965753], [5.392252, -0.975592, 7.210337], [7.38071, -2.446131, 7.271954], [4.449968, 5.921731, 7.210337], [6.391649, 4.461528, 7.210337], [3.450571, 0.484611, 7.210337], [4.632232, 4.151925, 5.535205], [1.680764, 0.302347, 5.535205], [3.69131, -1.216331, 5.315029], [8.161455, 4.643792, 5.535205], [5.209988, 0.794214, 5.535205]]}, "relaxed_by_dft_angstrom": {"symbols": ["Ni", "Ni", "Ni", "Ni", "Ni", "Ni", "Ni", "Ni", "Ni", "Ni", "Ni", "Ni", "Ni", "Ni", "Ni", "Ni", "Ni", "Ni", "Ni", "Ni", "Ni", "Ni", "Ni", "Ni", "Ni", "Ni", "Ni", "Ni", "Ni", "Ni", "Ni", "Ni", "Ni", "Ni", "Ni", "Ni", "Ni", "Ni", "Ni", "Ni", "Ni", "Ni", "Ni", "Ni", "Ni", "Ni", "Ni", "Ni", "Ni", "Ni", "Ni", "Ni", "Ni", "Ni", "Ni", "Ni", "Ni", "Ni", "Ni", "Ni", "Ni", "Ni", "Ni", "Ni", "Ni", "Ni", "Ni", "Ni", "Ni", "Ni", "Ni", "Ni", "Ni", "Ni", "Ni", "Ni", "Ni", "Ni", "Ni", "Ni", "Ni", "Ni", "Ni", "Ni", "Ni", "Ni", "Ni", "Ni", "Ni", "Ni", "Ni", "Ni", "Ni", "Ni", "Ni", "Ni", "Ni", "Ni", "Ni", "Ni"], "cell": [[7.378801, -2.4596, 0.0], [2.4596, 7.378801, 0.0], [0.0, 0.0, 17.910358]], "positions": [[7.438631, 2.476388, 14.48722], [2.403589, 2.469751, 14.48722], [2.464828, 4.874749, 14.48722], [4.92111, 2.47307, 14.270593], [7.377391, 0.07139, 14.48722], [8.626785, 3.713868, 16.164908], [3.702307, 3.686595, 16.164908], [6.139912, 1.259544, 16.164908], [1.215434, 1.232271, 16.164908], [8.61051, 1.24327, 16.226609], [7.38071, -2.446131, 0.010574], [7.368129, 0.004478, 0.010574], [7.371718, 2.485651, 0.010574], [2.470501, 2.460488, 0.010574], [2.474091, 4.941661, 0.010574], [1.215434, 1.232271, 1.766598], [8.61051, 1.24327, 1.704898], [8.626785, 3.713868, 1.766598], [3.702307, 3.686595, 1.766598], [6.139912, 1.259544, 1.766598], [2.403589, 2.469751, 3.444287], [2.464828, 4.874749, 3.444287], [7.38071, -2.446131, 3.660914], [7.377391, 0.07139, 3.444287], [7.438631, 2.476388, 3.444287], [2.744877, 5.714895, 12.399466], [7.097343, -0.768756, 12.399466], [6.598485, 2.756437, 12.399466], [8.61051, 1.24327, 12.616093], [3.243735, 2.189702, 12.399466], [6.907353, 1.003731, 10.721777], [1.471248, 1.999712, 10.721777], [8.370971, 2.946427, 10.721777], [2.934866, 3.942408, 10.721777], [7.38071, -2.446131, 10.660077], [8.61051, 1.24327, 8.965753], [3.184647, 2.222439, 8.965753], [2.71214, 5.655807, 8.965753], [7.13008, -0.709668, 8.965753], [6.657572, 2.7237, 8.965753], [2.934866, 3.942408, 7.209729], [4.92111, 2.47307, 7.27143], [6.907353, 1.003731, 7.209729], [1.471248, 1.999712, 7.209729], [8.370971, 2.946427, 7.209729], [7.097343, -0.768756, 5.532041], [6.598485, 2.756437, 5.532041], [8.61051, 1.24327, 5.315414], [3.243735, 2.189702, 5.532041], [2.744877, 5.714895, 5.532041], [2.51943, 0.016788, 14.48722], [7.322789, 4.929351, 14.48722], [4.924429, -0.044452, 14.48722], [7.38071, -2.446131, 14.270593], [4.917791, 4.990591, 14.48722], [3.707585, 1.254267, 16.164908], [6.161908, -1.232606, 16.164908], [3.680312, 6.178745, 16.164908], [6.134635, 3.691872, 16.164908], [3.69131, -1.216331, 16.226609], [4.92111, 2.47307, 0.010574], [4.908528, 4.923678, 0.010574], [2.452518, 0.026051, 0.010574], [7.389702, 4.920088, 0.010574], [4.933691, 0.022461, 0.010574], [6.134635, 3.691872, 1.766598], [3.69131, -1.216331, 1.704898], [3.707585, 1.254267, 1.766598], [6.161908, -1.232606, 1.766598], [3.680312, 6.178745, 1.766598], [7.322789, 4.929351, 3.444287], [4.924429, -0.044452, 3.444287], [4.92111, 2.47307, 3.660914], [4.917791, 4.990591, 3.444287], [2.51943, 0.016788, 3.444287], [5.204477, 0.795695, 12.399466], [4.637742, 4.150444, 12.399466], [1.679284, 0.296837, 12.399466], [3.69131, -1.216331, 12.616093], [8.162935, 4.649302, 12.399466], [4.447753, 5.922931, 10.721777], [6.390448, 4.459313, 10.721777], [3.451771, 0.486826, 10.721777], [5.394467, -0.976792, 10.721777], [4.92111, 2.47307, 10.660077], [3.69131, -1.216331, 8.965753], [8.103848, 4.68204, 8.965753], [5.17174, 0.736607, 8.965753], [4.670479, 4.209532, 8.965753], [1.738372, 0.264099, 8.965753], [5.394467, -0.976792, 7.209729], [7.38071, -2.446131, 7.27143], [4.447753, 5.922931, 7.209729], [6.390448, 4.459313, 7.209729], [3.451771, 0.486826, 7.209729], [4.637742, 4.150444, 5.532041], [1.679284, 0.296837, 5.532041], [3.69131, -1.216331, 5.315414], [8.162935, 4.649302, 5.532041], [5.204477, 0.795695, 5.532041]]}}, {"cell": "Σ5(100) twist boundary with one Sn", "site": "in place of one Ni, 0.0 Å from site 2, 12 neighbours at 2.60–2.63 Å and the next at 3.42", "energy_from_the_grain_eV": -0.847, "dft_version": "0.2.0", "k_mesh": [4, 4, 2], "energy_eV": -584713.0719817431, "stress_GPa": [[0.4247, -0.0, -0.0], [-0.0, 0.4247, 0.0], [-0.0, 0.0, -1.2338]], "total_site_moment_bohr_magnetons": 78.77, "start_made_by": "relaxation in the learned potential PET-OMat", "start_angstrom": {"symbols": ["Ni", "Ni", "Ni", "Sn", "Ni", "Ni", "Ni", "Ni", "Ni", "Ni", "Ni", "Ni", "Ni", "Ni", "Ni", "Ni", "Ni", "Ni", "Ni", "Ni", "Ni", "Ni", "Ni", "Ni", "Ni", "Ni", "Ni", "Ni", "Ni", "Ni", "Ni", "Ni", "Ni", "Ni", "Ni", "Ni", "Ni", "Ni", "Ni", "Ni", "Ni", "Ni", "Ni", "Ni", "Ni", "Ni", "Ni", "Ni", "Ni", "Ni", "Ni", "Ni", "Ni", "Ni", "Ni", "Ni", "Ni", "Ni", "Ni", "Ni", "Ni", "Ni", "Ni", "Ni", "Ni", "Ni", "Ni", "Ni", "Ni", "Ni", "Ni", "Ni", "Ni", "Ni", "Ni", "Ni", "Ni", "Ni", "Ni", "Ni", "Ni", "Ni", "Ni", "Ni", "Ni", "Ni", "Ni", "Ni", "Ni", "Ni", "Ni", "Ni", "Ni", "Ni", "Ni", "Ni", "Ni", "Ni", "Ni", "Ni"], "cell": [[7.378801, -2.4596, 0.0], [2.4596, 7.378801, 0.0], [0.0, 0.0, 17.910358]], "positions": [[7.524217, 2.473117, 14.482837], [2.319437, 2.47996, 14.482837], [2.500937, 4.88591, 14.496306], [4.921827, 2.476538, 14.26906], [7.342715, 0.067166, 14.496306], [8.642658, 3.712028, 16.192428], [3.683254, 3.721371, 16.221586], [6.1604, 1.231706, 16.221586], [1.200995, 1.241049, 16.192428], [8.611227, 1.246738, 16.253702], [7.381427, -2.442662, 0.040458], [7.374062, -0.001818, 0.044882], [7.377594, 2.487689, 0.039951], [2.466059, 2.465387, 0.039951], [2.469593, 4.954894, 0.044882], [1.215867, 1.234663, 1.791625], [8.611227, 1.246738, 1.726687], [8.627785, 3.718414, 1.791625], [3.703317, 3.689246, 1.783872], [6.140336, 1.263831, 1.783872], [2.404818, 2.472384, 3.45723], [2.466124, 4.875221, 3.457104], [7.381427, -2.442662, 3.676767], [7.377529, 0.077855, 3.457104], [7.438835, 2.480692, 3.45723], [2.735477, 5.71867, 12.393245], [7.108176, -0.765594, 12.393245], [6.642913, 2.749441, 12.347359], [8.611227, 1.246738, 12.599399], [3.200742, 2.203635, 12.347359], [6.914486, 1.000218, 10.699596], [1.458131, 1.99567, 10.696298], [8.385523, 2.957407, 10.696298], [2.929166, 3.952858, 10.699596], [7.381427, -2.442662, 10.649444], [8.611227, 1.246738, 8.952537], [3.184569, 2.225105, 8.959224], [2.713004, 5.661944, 8.949572], [7.13065, -0.708867, 8.949572], [6.659084, 2.727971, 8.959224], [2.936069, 3.945177, 7.207024], [4.921827, 2.476538, 7.271687], [6.907584, 1.0079, 7.207024], [1.472732, 2.004584, 7.205692], [8.370921, 2.948493, 7.205692], [7.096478, -0.76483, 5.535875], [6.597426, 2.759919, 5.536868], [8.611227, 1.246738, 5.321091], [3.246228, 2.193157, 5.536868], [2.747175, 5.717906, 5.535875], [2.512455, 0.055649, 14.496306], [7.331199, 4.897428, 14.496306], [4.918406, -0.125851, 14.482837], [7.381427, -2.442662, 14.278221], [4.925248, 5.078928, 14.482837], [3.676995, 1.237966, 16.221586], [6.157315, -1.244294, 16.192428], [3.686339, 6.19737, 16.192428], [6.166659, 3.715111, 16.221586], [3.692027, -1.212862, 16.253702], [4.921827, 2.476538, 0.032032], [4.910676, 4.932306, 0.039951], [2.44347, 0.024304, 0.044882], [7.400184, 4.928773, 0.044882], [4.932977, 0.020771, 0.039951], [6.134534, 3.695048, 1.783872], [3.692027, -1.212862, 1.726687], [3.70912, 1.258029, 1.783872], [6.163701, -1.229421, 1.791625], [3.679952, 6.182498, 1.791625], [7.32051, 4.932241, 3.457104], [4.925982, -0.04047, 3.45723], [4.921827, 2.476538, 3.671734], [4.917673, 4.993547, 3.45723], [2.523144, 0.020835, 3.457104], [5.19473, 0.755453, 12.347359], [4.648924, 4.197623, 12.347359], [1.679694, 0.29019, 12.393245], [3.692027, -1.212862, 12.599399], [8.163959, 4.662887, 12.393245], [4.440959, 5.940234, 10.696298], [6.398147, 4.469198, 10.699596], [3.445506, 0.483879, 10.699596], [5.402695, -0.987158, 10.696298], [4.921827, 2.476538, 10.644763], [3.692027, -1.212862, 8.952537], [8.107233, 4.685362, 8.949572], [5.17326, 0.739281, 8.959224], [4.670394, 4.213795, 8.959224], [1.736421, 0.267714, 8.949572], [5.393781, -0.972556, 7.205692], [7.381427, -2.442662, 7.262442], [4.449873, 5.925633, 7.205692], [6.390465, 4.462295, 7.207024], [3.453188, 0.490781, 7.207024], [4.638446, 4.152137, 5.536868], [1.680458, 0.301888, 5.535875], [3.692027, -1.212862, 5.321091], [8.163195, 4.651189, 5.535875], [5.205208, 0.80094, 5.536868]]}, "relaxed_by_dft_angstrom": {"symbols": ["Ni", "Ni", "Ni", "Sn", "Ni", "Ni", "Ni", "Ni", "Ni", "Ni", "Ni", "Ni", "Ni", "Ni", "Ni", "Ni", "Ni", "Ni", "Ni", "Ni", "Ni", "Ni", "Ni", "Ni", "Ni", "Ni", "Ni", "Ni", "Ni", "Ni", "Ni", "Ni", "Ni", "Ni", "Ni", "Ni", "Ni", "Ni", "Ni", "Ni", "Ni", "Ni", "Ni", "Ni", "Ni", "Ni", "Ni", "Ni", "Ni", "Ni", "Ni", "Ni", "Ni", "Ni", "Ni", "Ni", "Ni", "Ni", "Ni", "Ni", "Ni", "Ni", "Ni", "Ni", "Ni", "Ni", "Ni", "Ni", "Ni", "Ni", "Ni", "Ni", "Ni", "Ni", "Ni", "Ni", "Ni", "Ni", "Ni", "Ni", "Ni", "Ni", "Ni", "Ni", "Ni", "Ni", "Ni", "Ni", "Ni", "Ni", "Ni", "Ni", "Ni", "Ni", "Ni", "Ni", "Ni", "Ni", "Ni", "Ni"], "cell": [[7.378801, -2.4596, 0.0], [2.4596, 7.378801, 0.0], [0.0, 0.0, 17.910358]], "positions": [[7.529305, 2.477699, 14.478107], [2.314348, 2.475378, 14.478107], [2.504063, 4.883573, 14.500383], [4.921827, 2.476538, 14.267458], [7.33959, 0.069504, 14.500383], [8.642916, 3.709366, 16.194339], [3.679084, 3.719634, 16.226302], [6.164569, 1.233443, 16.226302], [1.200737, 1.243711, 16.194339], [8.611227, 1.246738, 16.252615], [7.381427, -2.442662, 0.042649], [7.374664, -0.002048, 0.045845], [7.37715, 2.487697, 0.042002], [2.466504, 2.46538, 0.042002], [2.46899, 4.955125, 0.045845], [1.216104, 1.234285, 1.792182], [8.611227, 1.246738, 1.726557], [8.62755, 3.718792, 1.792182], [3.703267, 3.68883, 1.785075], [6.140386, 1.264247, 1.785075], [2.404622, 2.472347, 3.457401], [2.466365, 4.875183, 3.457328], [7.381427, -2.442662, 3.678667], [7.377288, 0.077894, 3.457328], [7.439032, 2.480729, 3.457401], [2.738132, 5.717272, 12.396662], [7.105522, -0.764196, 12.396662], [6.641247, 2.750089, 12.33904], [8.611227, 1.246738, 12.597854], [3.202406, 2.202988, 12.33904], [6.915314, 0.998664, 10.697329], [1.457972, 1.995484, 10.697364], [8.385681, 2.957592, 10.697364], [2.92834, 3.954413, 10.697329], [7.381427, -2.442662, 10.650046], [8.611227, 1.246738, 8.951714], [3.183735, 2.224832, 8.957075], [2.711811, 5.661655, 8.9503], [7.131843, -0.708578, 8.9503], [6.659919, 2.728244, 8.957075], [2.935275, 3.946136, 7.206325], [4.921827, 2.476538, 7.270468], [6.908378, 1.006941, 7.206325], [1.472859, 2.004319, 7.205518], [8.370795, 2.948757, 7.205518], [7.097037, -0.764878, 5.535831], [6.597538, 2.761504, 5.536945], [8.611227, 1.246738, 5.321265], [3.246115, 2.191572, 5.536945], [2.746616, 5.717954, 5.535831], [2.514793, 0.058775, 14.500383], [7.328861, 4.894302, 14.500383], [4.922987, -0.13094, 14.478107], [7.381427, -2.442662, 14.278715], [4.920667, 5.084017, 14.478107], [3.678731, 1.233796, 16.226302], [6.154654, -1.244551, 16.194339], [3.688999, 6.197628, 16.194339], [6.164922, 3.719281, 16.226302], [3.692027, -1.212862, 16.252615], [4.921827, 2.476538, 0.033008], [4.910668, 4.931862, 0.042002], [2.44324, 0.023701, 0.045845], [7.400413, 4.929375, 0.045845], [4.932985, 0.021215, 0.042002], [6.134118, 3.695098, 1.785075], [3.692027, -1.212862, 1.726557], [3.709535, 1.257979, 1.785075], [6.16408, -1.229185, 1.792182], [3.679573, 6.182261, 1.792182], [7.320471, 4.932, 3.457328], [4.926018, -0.040667, 3.457401], [4.921827, 2.476538, 3.672947], [4.917636, 4.993743, 3.457401], [2.523182, 0.021077, 3.457328], [5.195377, 0.757118, 12.33904], [4.648276, 4.195959, 12.33904], [1.681093, 0.292843, 12.396662], [3.692027, -1.212862, 12.597854], [8.162561, 4.660233, 12.396662], [4.440773, 5.940393, 10.697364], [6.399701, 4.470025, 10.697329], [3.443952, 0.483051, 10.697329], [5.402881, -0.987316, 10.697364], [4.921827, 2.476538, 10.635183], [3.692027, -1.212862, 8.951714], [8.106943, 4.686554, 8.9503], [5.173533, 0.738446, 8.957075], [4.670121, 4.21463, 8.957075], [1.73671, 0.266522, 8.9503], [5.394046, -0.97243, 7.205518], [7.381427, -2.442662, 7.263172], [4.449608, 5.925506, 7.205518], [6.391424, 4.46309, 7.206325], [3.452229, 0.489987, 7.206325], [4.636861, 4.15225, 5.536945], [1.680411, 0.301328, 5.535831], [3.692027, -1.212862, 5.321265], [8.163243, 4.651749, 5.535831], [5.206793, 0.800827, 5.536945]]}}, {"cell": "Σ5(100) twist boundary with one Sn", "site": "in place of one Ni, 0.2 Å from site 1, with like sites only 2.27 Å apart, 11 neighbours at 2.40–2.89 Å and the next at 3.20", "energy_from_the_grain_eV": -0.668, "dft_version": "0.2.0", "k_mesh": [4, 4, 2], "energy_eV": -584712.8897357787, "stress_GPa": [[0.4495, 0.0502, -0.3711], [0.0502, 0.2233, -0.3388], [-0.3711, -0.3388, -1.3284]], "total_site_moment_bohr_magnetons": 78.86, "start_made_by": "relaxation in the learned potential PET-OMat", "start_angstrom": {"symbols": ["Ni", "Ni", "Ni", "Ni", "Ni", "Ni", "Ni", "Ni", "Ni", "Ni", "Ni", "Ni", "Ni", "Ni", "Ni", "Ni", "Ni", "Ni", "Ni", "Ni", "Ni", "Ni", "Ni", "Ni", "Ni", "Ni", "Sn", "Ni", "Ni", "Ni", "Ni", "Ni", "Ni", "Ni", "Ni", "Ni", "Ni", "Ni", "Ni", "Ni", "Ni", "Ni", "Ni", "Ni", "Ni", "Ni", "Ni", "Ni", "Ni", "Ni", "Ni", "Ni", "Ni", "Ni", "Ni", "Ni", "Ni", "Ni", "Ni", "Ni", "Ni", "Ni", "Ni", "Ni", "Ni", "Ni", "Ni", "Ni", "Ni", "Ni", "Ni", "Ni", "Ni", "Ni", "Ni", "Ni", "Ni", "Ni", "Ni", "Ni", "Ni", "Ni", "Ni", "Ni", "Ni", "Ni", "Ni", "Ni", "Ni", "Ni", "Ni", "Ni", "Ni", "Ni", "Ni", "Ni", "Ni", "Ni", "Ni", "Ni"], "cell": [[7.378801, -2.4596, 0.0], [2.4596, 7.378801, 0.0], [0.0, 0.0, 17.910358]], "positions": [[7.507788, 2.606427, 14.452832], [2.498139, 2.550842, 14.539596], [2.541604, 4.917737, 14.50823], [4.961201, 2.513997, 14.300568], [7.504418, 0.182159, 14.640194], [8.702446, 3.780041, 16.198181], [3.789343, 3.756276, 16.198748], [6.215213, 1.364295, 16.202614], [1.321166, 1.280949, 16.198663], [8.708316, 1.34933, 16.277148], [7.468642, -2.381571, 0.031165], [7.452374, 0.078995, 0.022902], [7.444689, 2.563194, 0.03618], [2.547958, 2.527615, 0.034809], [2.561313, 5.01791, 0.042977], [1.291213, 1.294835, 1.782994], [8.676476, 1.318187, 1.717398], [8.700452, 3.778544, 1.777661], [3.781792, 3.752315, 1.772238], [6.219552, 1.326622, 1.786344], [2.474729, 2.556134, 3.423205], [2.544794, 4.928224, 3.442364], [7.422182, -2.416321, 3.655038], [7.451235, 0.118633, 3.449162], [7.51671, 2.559754, 3.488588], [2.710391, 5.671839, 12.376578], [6.963201, -0.810799, 12.537119], [6.480334, 2.618525, 12.386165], [8.603538, 1.299048, 12.633664], [3.10478, 2.170858, 12.393645], [6.797596, 0.963676, 10.672852], [1.40584, 1.950025, 10.689296], [8.294451, 2.866009, 10.68395], [2.865564, 3.897812, 10.699388], [7.303287, -2.539935, 10.631884], [8.529414, 1.175516, 8.9444], [3.10769, 2.172132, 8.929877], [2.641555, 5.586837, 8.936505], [7.049387, -0.774574, 8.956622], [6.569583, 2.67215, 8.93748], [2.863049, 3.882518, 7.191322], [4.840292, 2.425106, 7.250875], [6.836163, 0.940447, 7.200871], [1.39104, 1.940286, 7.186764], [8.295092, 2.886192, 7.208249], [7.010702, -0.810907, 5.490791], [6.531816, 2.681418, 5.536764], [8.578546, 1.210261, 5.319432], [3.170261, 2.112146, 5.516586], [2.660346, 5.674619, 5.553906], [2.635001, 0.100835, 14.457502], [7.410886, 5.049399, 14.539802], [5.036589, 0.045062, 14.531067], [7.484963, -2.480792, 14.362314], [4.990366, 5.041788, 14.487461], [3.785784, 1.322868, 16.197791], [6.247917, -1.164239, 16.216561], [3.777098, 6.229749, 16.188612], [6.21301, 3.774034, 16.178824], [3.7636, -1.133247, 16.242858], [5.002696, 2.54957, 0.035365], [4.993436, 4.996344, 0.034172], [2.531982, 0.088675, 0.036924], [7.461258, 4.990538, 0.029511], [5.012105, 0.096138, 0.029715], [6.210584, 3.754673, 1.788451], [3.760654, -1.141925, 1.722357], [3.781842, 1.316481, 1.776304], [6.241365, -1.166956, 1.763019], [3.76191, 6.248312, 1.794236], [7.39761, 5.015072, 3.424286], [5.00828, 0.007372, 3.441099], [4.961483, 2.498696, 3.656525], [4.993199, 5.040145, 3.452862], [2.60065, 0.104042, 3.491477], [4.968751, 0.78818, 12.37005], [4.564717, 4.097168, 12.428217], [1.700199, 0.16192, 12.372173], [3.682206, -1.305396, 12.604268], [8.048133, 4.415718, 12.449809], [4.396535, 5.843413, 10.691156], [6.315188, 4.361552, 10.717855], [3.358262, 0.437524, 10.664977], [5.272245, -1.062981, 10.679461], [4.811192, 2.42705, 10.634074], [3.604405, -1.290355, 8.935073], [8.022736, 4.616246, 8.948425], [5.089469, 0.678164, 8.940111], [4.597678, 4.148761, 8.939719], [1.651583, 0.205448, 8.943424], [5.325333, -1.03753, 7.198877], [7.296471, -2.493037, 7.258566], [4.376216, 5.862463, 7.192772], [6.315329, 4.401142, 7.181165], [3.374417, 0.426365, 7.2072], [4.55139, 4.107062, 5.488738], [1.608332, 0.22511, 5.53578], [3.661878, -1.247571, 5.321566], [8.092011, 4.573875, 5.516544], [5.122096, 0.752588, 5.553892]]}, "relaxed_by_dft_angstrom": {"symbols": ["Ni", "Ni", "Ni", "Ni", "Ni", "Ni", "Ni", "Ni", "Ni", "Ni", "Ni", "Ni", "Ni", "Ni", "Ni", "Ni", "Ni", "Ni", "Ni", "Ni", "Ni", "Ni", "Ni", "Ni", "Ni", "Ni", "Sn", "Ni", "Ni", "Ni", "Ni", "Ni", "Ni", "Ni", "Ni", "Ni", "Ni", "Ni", "Ni", "Ni", "Ni", "Ni", "Ni", "Ni", "Ni", "Ni", "Ni", "Ni", "Ni", "Ni", "Ni", "Ni", "Ni", "Ni", "Ni", "Ni", "Ni", "Ni", "Ni", "Ni", "Ni", "Ni", "Ni", "Ni", "Ni", "Ni", "Ni", "Ni", "Ni", "Ni", "Ni", "Ni", "Ni", "Ni", "Ni", "Ni", "Ni", "Ni", "Ni", "Ni", "Ni", "Ni", "Ni", "Ni", "Ni", "Ni", "Ni", "Ni", "Ni", "Ni", "Ni", "Ni", "Ni", "Ni", "Ni", "Ni", "Ni", "Ni", "Ni", "Ni"], "cell": [[7.378801, -2.4596, 0.0], [2.4596, 7.378801, 0.0], [0.0, 0.0, 17.910358]], "positions": [[7.515397, 2.611393, 14.446657], [2.503082, 2.562928, 14.541807], [2.553921, 4.928862, 14.511238], [4.968875, 2.523023, 14.301179], [7.509115, 0.175508, 14.64768], [8.709538, 3.783633, 16.197183], [3.795384, 3.761915, 16.200767], [6.219615, 1.368927, 16.20197], [1.331066, 1.286396, 16.204433], [8.713077, 1.356583, 16.273404], [7.47577, -2.375877, 0.032521], [7.45977, 0.085396, 0.024706], [7.449837, 2.564452, 0.035635], [2.554509, 2.531672, 0.034092], [2.565739, 5.024165, 0.041298], [1.29965, 1.300517, 1.782462], [8.684909, 1.328417, 1.717762], [8.707612, 3.783617, 1.779596], [3.789006, 3.757032, 1.768432], [6.226475, 1.330759, 1.788357], [2.483638, 2.567448, 3.421025], [2.558873, 4.933631, 3.441146], [7.428967, -2.412291, 3.65252], [7.462796, 0.122437, 3.448855], [7.52628, 2.570701, 3.494885], [2.698382, 5.667171, 12.370733], [6.944696, -0.811419, 12.539565], [6.475383, 2.610966, 12.383661], [8.600799, 1.289108, 12.6313], [3.095289, 2.150677, 12.397903], [6.794119, 0.960603, 10.66335], [1.404562, 1.942777, 10.689666], [8.289544, 2.860362, 10.677582], [2.86054, 3.893259, 10.702739], [7.291109, -2.545605, 10.629366], [8.523672, 1.168282, 8.941979], [3.102432, 2.168704, 8.930455], [2.636212, 5.580334, 8.936721], [7.047564, -0.778843, 8.954722], [6.563431, 2.667848, 8.936993], [2.855543, 3.877336, 7.188734], [4.829626, 2.420646, 7.250346], [6.831227, 0.935101, 7.200012], [1.386548, 1.932394, 7.184496], [8.289509, 2.880287, 7.211922], [6.999392, -0.815424, 5.482107], [6.523798, 2.671378, 5.537348], [8.572324, 1.204749, 5.321278], [3.160086, 2.099633, 5.514896], [2.648354, 5.669504, 5.557073], [2.645694, 0.116537, 14.454133], [7.421141, 5.055311, 14.541977], [5.049417, 0.050893, 14.537751], [7.487175, -2.471458, 14.369369], [4.999348, 5.052321, 14.483567], [3.793556, 1.330689, 16.19739], [6.252819, -1.162201, 16.225698], [3.783743, 6.235598, 16.186795], [6.219781, 3.779573, 16.177493], [3.769861, -1.122307, 16.243008], [5.010419, 2.558266, 0.035769], [5.000158, 5.003092, 0.033383], [2.538, 0.091448, 0.038829], [7.466422, 4.991509, 0.029442], [5.017953, 0.102531, 0.030861], [6.219016, 3.759931, 1.788727], [3.767879, -1.132558, 1.723109], [3.789903, 1.322979, 1.777606], [6.248293, -1.163998, 1.760413], [3.768913, 6.252424, 1.796625], [7.405563, 5.025977, 3.423262], [5.022895, 0.013141, 3.439733], [4.968325, 2.504194, 3.653755], [5.00376, 5.045164, 3.453888], [2.611873, 0.116424, 3.498943], [4.96513, 0.788531, 12.372017], [4.550488, 4.090784, 12.434449], [1.688833, 0.145339, 12.37696], [3.679401, -1.306894, 12.600724], [8.032217, 4.400231, 12.452869], [4.38837, 5.840296, 10.689484], [6.309747, 4.356004, 10.71699], [3.352331, 0.429684, 10.66615], [5.262469, -1.067298, 10.673471], [4.80164, 2.418417, 10.63359], [3.593554, -1.295644, 8.935427], [8.016262, 4.614764, 8.946251], [5.083608, 0.67203, 8.937665], [4.592863, 4.142947, 8.939654], [1.645575, 0.200608, 8.942365], [5.318596, -1.041338, 7.196588], [7.28561, -2.497022, 7.258102], [4.368139, 5.856512, 7.19321], [6.309137, 4.394444, 7.18014], [3.368964, 0.419198, 7.209916], [4.539613, 4.102473, 5.48112], [1.599094, 0.213599, 5.535711], [3.655115, -1.252509, 5.324714], [8.080677, 4.562668, 5.516786], [5.11232, 0.747466, 5.557331]]}}], "run_times": ["r²SCAN equation of state in the DFT code (1 atoms): 30 s on 16 vCPUs (AMD EPYC).", "vibrations with the learned potential PET-OMat (108 atoms): 71 s on 16 vCPUs (AMD EPYC).", "search for sites, and vibrations, with the learned potential PET-OMat, 4 runs (88 to 108 atoms): 74 to 184 s each on 16 vCPUs (AMD EPYC, Intel Xeon).", "r²SCAN relaxation, 4 runs (100 to 108 atoms): 260 to 630 s each on 16 vCPUs (AMD EPYC).", "search for the boundary's structure with the learned potential PET-OMat, 3 runs (88 to 100 atoms): 43 to 80 s each on 16 vCPUs (AMD EPYC, Intel Xeon).", "r²SCAN relaxation, 9 runs (88 to 100 atoms): 182 to 1,696 s each on 60 vCPUs (AMD EPYC)."]}